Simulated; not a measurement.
{"material": "Ni in Ag at 800 K", "family": "solutes at the grain boundaries of a chip's metals", "design": {"metal": "Ag", "solute": "Ni", "kelvin": 800}, "subject": "A solute's segregation to high-angle grain boundaries of a metal", "method": "The DFT code: r²SCAN with PAW at 420 eV and Gaussian smearing of 0.2 eV, extrapolated to none, with spin where the host is Ni, and a starting spin on solutes that may keep one. One solute lies in a cube of 108 atoms, or at one of three high-angle boundaries in a periodic bicrystal of 88 to 100. The learned potential PET-OMat (or PET-MAD, for O and F in Ni) picks up to four sites at each, and DFT relaxes them. The boundaries' widths, the harmonic vibrations and the thermal expansion come from such a potential. White and Coghlan's isotherm combines the sites. Each energy is corrected, from DFT's stress, for the strain that the cell would release if the grain could swell or the boundary widen. The boundary's stiffness is the potential's.", "check_against_measurements": {"summary": "Fourteen pairs, eleven in Cu or Ni and one each in Al, Pt and Nb, were compared with tracer diffusion, Auger spectra, microanalysis and boundary energies (among them Divinski and co-workers' on Ag, Bi, Ge and Ni in Cu), whose methods can differ by 0.3 eV, and by 0.9 for Fe in Cu. The change between two solutes, which was tested only in Cu and Ni, was 0.28 eV off, against 0.46 for predicting no change (in Cu alone, 0.27 against 0.34), with 17 of 18 large changes in the right direction, and our values were on average 0.2 eV too strong, and up to 0.5, or 0.7 for Co in Nb, a metal that isn't offered because one of our boundaries in it is unsound. The measured values were about 0.6 of ours, so the error grows with the strength, and none stronger than −1.1 eV was checked outside Fe. In Fe, which isn't offered, ten pairs did worse than predicting no change (0.55 against 0.35). Six more pairs, whose measurements are probably only bounds, came out 0.2 to 0.7 eV stronger than those, and nothing checks a solute in Ag, the deepest site or the added volume. The clean boundaries' energies, which the reports print, failed a check against hot metals (0.92 J/m² in Cu, against 0.63).", "properties": {"free energy of segregation to the boundaries": {"bar": "missed, with an error in a change of 0.28 eV on the fourteen pairs that we picked after seeing the measurements and before calculating, which is just at the bar and beats the 0.46 of predicting no change, and of 0.47 eV, with 12 of 18 large changes in the right direction, under the rules as first written, where predicting no change gives 0.39", "least_change_taken_as_resolved": "0.55 eV"}}, "failed": {"a clean boundary's energy": "an error in a change of 0.60 in the logarithm, against a bar of 0.30 and 0.50 for predicting no change"}}, "limits": "Three ordered boundaries stand for a polycrystal's. The sites fill independently, so solutes neither attract nor repel one another, beyond their own images 7 to 10 Å away. Whether the solute would dissolve or precipitate isn't tested. A site is set aside if the boundary rebuilds around it and stays so without the solute. In the small cell one grain can slide about 1 Å towards a solute. Such sites are kept, and their number is rough. A solute with no preference comes out near −0.05 eV, since the sites that are counted can make several monolayers. A solute with spin starts from one state in each cell, and no lower one is sought. In test cells of non-magnetic metals, of which only Cu's had a grain boundary, other starts lowered none by more than 0.13 eV, except Co in Au (0.7 eV).", "values": [{"property": "volume that one dissolved atom adds", "value": -7.258, "unit": "Å³"}, {"property": "free energy of segregation to the boundaries", "value": -0.244, "unit": "eV"}, {"property": "segregation energy at the deepest site that was calculated", "value": -0.306, "unit": "eV"}], "free_energy_of_segregation_eV_by_kelvin": {"400": -0.191, "500": -0.196, "600": -0.208, "700": -0.225, "800": -0.244, "900": -0.265}, "report": "Ag is fcc here, with a = 4.105 Å and a bulk modulus of 102 GPa.\nIn the grain, Ni (in place of one Ag, 12 neighbours at 2.84 Å and the next at 4.11) changes the volume by -7.26 Å³, or -42% of one Ag atom's. The learned potential PET-OMat relaxed that cell, and r²SCAN's forces on it were too small to ask for a further step.\nThe energy to move one Ni from the grain to each site, without vibrations, so that a negative one attracts it. The learned potential PET-OMat picked and first relaxed these sites, and r²SCAN in the DFT code relaxed them further wherever its forces asked for that. A site's number names a place in that clean boundary, and is the same for every solute in this metal. Its count can take in other sites that are nearly alike.\n  Σ5(210) tilt, clean 0.58 J/m² at 0 K:\n    -0.31 eV, counted as 5.3 sites/nm² (interstitial, 11 neighbours at 2.50–3.35 Å and the next at 4.13)\n    -0.19 eV, counted as 10.6 sites/nm² (in place of one Ag, 0.5 Å from site 1, with like sites only 2.62 Å apart, 9 neighbours at 2.54–2.70 Å and the next at 3.62)\n    -0.03 eV, counted as 10.6 sites/nm² (in place of one Ag, 0.0 Å from site 5, with like sites only 2.87 Å apart, 12 neighbours at 2.67–2.96 Å and the next at 4.05)\n  Σ9(221) tilt, clean 0.45 J/m² at 0 K:\n    -0.09 eV, counted as 7.9 sites/nm² (in place of one Ag, 0.1 Å from site 1, with like sites only 2.90 Å apart, 10 neighbours at 2.59–2.88 Å and the next at 3.98)\n    -0.04 eV, counted as 11.9 sites/nm² (in place of one Ag, 0.0 Å from site 8, with like sites only 2.90 Å apart, 12 neighbours at 2.75–2.87 Å and the next at 4.05)\n    +0.02 eV, counted as 7.9 sites/nm² (in place of one Ag, 0.2 Å from site 2, with like sites only 2.90 Å apart, 10 neighbours at 2.62–2.85 Å and the next at 3.87)\n    +0.10 eV, counted as 7.9 sites/nm² (interstitial, with like sites only 2.89 Å apart, 8 neighbours at 2.44–2.62 Å and the next at 3.57)\n  Σ5(100) twist, clean 0.47 J/m² at 0 K:\n    -0.04 eV, counted as 4.7 sites/nm² (in place of one Ag, 0.0 Å from site 4, 12 neighbours at 2.79–2.88 Å and the next at 4.06)\n    -0.03 eV, counted as 19.0 sites/nm² (in place of one Ag, 0.3 Å from site 1, with like sites only 2.71 Å apart, 9 neighbours at 2.59–2.79 Å and the next at 3.30)\n    +0.01 eV, counted as 19.0 sites/nm² (in place of one Ag, 0.0 Å from site 3, with like sites only 2.85 Å apart, 12 neighbours at 2.77–2.99 Å and the next at 4.08)\n    +0.07 eV, counted as 9.5 sites/nm² (interstitial, 10 neighbours at 2.48–3.32 Å and the next at 4.06)\nTo the three boundaries together, at 800 K and a quarter of a monolayer, the free energy of segregation is -0.24 eV. It would be -0.17 without the vibrations and thermal expansion, which are the learned potential's, on the structures that it relaxed.", "cells": [{"cell": "clean grain", "dft_version": "0.2.0", "k_mesh": [6, 6, 6], "energy_eV": -821225.5032094361, "stress_GPa": [[0.0319, -0.0, 0.0], [-0.0, 0.0319, -0.0], [0.0, -0.0, 0.0319]], "total_site_moment_bohr_magnetons": 0.0, "start_made_by": "the ideal lattice", "start_angstrom": {"symbols": ["Ag", "Ag", "Ag", "Ag", "Ag", "Ag", "Ag", "Ag", "Ag", "Ag", "Ag", "Ag", "Ag", "Ag", "Ag", "Ag", "Ag", "Ag", "Ag", "Ag", "Ag", "Ag", "Ag", "Ag", "Ag", "Ag", "Ag", "Ag", "Ag", "Ag", "Ag", "Ag", "Ag", "Ag", "Ag", "Ag", "Ag", "Ag", "Ag", "Ag", "Ag", "Ag", "Ag", "Ag", "Ag", "Ag", "Ag", "Ag", "Ag", "Ag", "Ag", "Ag", "Ag", "Ag", "Ag", "Ag", "Ag", "Ag", "Ag", "Ag", "Ag", "Ag", "Ag", "Ag", "Ag", "Ag", "Ag", "Ag", "Ag", "Ag", "Ag", "Ag", "Ag", "Ag", "Ag", "Ag", "Ag", "Ag", "Ag", "Ag", "Ag", "Ag", "Ag", "Ag", "Ag", "Ag", "Ag", "Ag", "Ag", "Ag", "Ag", "Ag", "Ag", "Ag", "Ag", "Ag", "Ag", "Ag", "Ag", "Ag", "Ag", "Ag", "Ag", "Ag", "Ag", "Ag", "Ag", "Ag"], "cell": [[12.3144, 0.0, 0.0], [0.0, 12.3144, 0.0], [0.0, 0.0, 12.3144]], "positions": [[0.0, 0.0, 0.0], [0.0, 2.0524, 2.0524], [2.0524, 0.0, 2.0524], [2.0524, 2.0524, 0.0], [0.0, 0.0, 4.1048], [0.0, 2.0524, 6.1572], [2.0524, 0.0, 6.1572], [2.0524, 2.0524, 4.1048], [0.0, 0.0, 8.2096], [0.0, 2.0524, 10.262], [2.0524, 0.0, 10.262], [2.0524, 2.0524, 8.2096], [0.0, 4.1048, 0.0], [0.0, 6.1572, 2.0524], [2.0524, 4.1048, 2.0524], [2.0524, 6.1572, 0.0], [0.0, 4.1048, 4.1048], [0.0, 6.1572, 6.1572], [2.0524, 4.1048, 6.1572], [2.0524, 6.1572, 4.1048], [0.0, 4.1048, 8.2096], [0.0, 6.1572, 10.262], [2.0524, 4.1048, 10.262], [2.0524, 6.1572, 8.2096], [0.0, 8.2096, 0.0], [0.0, 10.262, 2.0524], [2.0524, 8.2096, 2.0524], [2.0524, 10.262, 0.0], [0.0, 8.2096, 4.1048], [0.0, 10.262, 6.1572], [2.0524, 8.2096, 6.1572], [2.0524, 10.262, 4.1048], [0.0, 8.2096, 8.2096], [0.0, 10.262, 10.262], [2.0524, 8.2096, 10.262], [2.0524, 10.262, 8.2096], [4.1048, 0.0, 0.0], [4.1048, 2.0524, 2.0524], [6.1572, 0.0, 2.0524], [6.1572, 2.0524, 0.0], [4.1048, 0.0, 4.1048], [4.1048, 2.0524, 6.1572], [6.1572, 0.0, 6.1572], [6.1572, 2.0524, 4.1048], [4.1048, 0.0, 8.2096], [4.1048, 2.0524, 10.262], [6.1572, 0.0, 10.262], [6.1572, 2.0524, 8.2096], [4.1048, 4.1048, 0.0], [4.1048, 6.1572, 2.0524], [6.1572, 4.1048, 2.0524], [6.1572, 6.1572, 0.0], [4.1048, 4.1048, 4.1048], [4.1048, 6.1572, 6.1572], [6.1572, 4.1048, 6.1572], [6.1572, 6.1572, 4.1048], [4.1048, 4.1048, 8.2096], [4.1048, 6.1572, 10.262], [6.1572, 4.1048, 10.262], [6.1572, 6.1572, 8.2096], [4.1048, 8.2096, 0.0], [4.1048, 10.262, 2.0524], [6.1572, 8.2096, 2.0524], [6.1572, 10.262, 0.0], [4.1048, 8.2096, 4.1048], [4.1048, 10.262, 6.1572], [6.1572, 8.2096, 6.1572], [6.1572, 10.262, 4.1048], [4.1048, 8.2096, 8.2096], [4.1048, 10.262, 10.262], [6.1572, 8.2096, 10.262], [6.1572, 10.262, 8.2096], [8.2096, 0.0, 0.0], [8.2096, 2.0524, 2.0524], [10.262, 0.0, 2.0524], [10.262, 2.0524, 0.0], [8.2096, 0.0, 4.1048], [8.2096, 2.0524, 6.1572], [10.262, 0.0, 6.1572], [10.262, 2.0524, 4.1048], [8.2096, 0.0, 8.2096], [8.2096, 2.0524, 10.262], [10.262, 0.0, 10.262], [10.262, 2.0524, 8.2096], [8.2096, 4.1048, 0.0], [8.2096, 6.1572, 2.0524], [10.262, 4.1048, 2.0524], [10.262, 6.1572, 0.0], [8.2096, 4.1048, 4.1048], [8.2096, 6.1572, 6.1572], [10.262, 4.1048, 6.1572], [10.262, 6.1572, 4.1048], [8.2096, 4.1048, 8.2096], [8.2096, 6.1572, 10.262], [10.262, 4.1048, 10.262], [10.262, 6.1572, 8.2096], [8.2096, 8.2096, 0.0], [8.2096, 10.262, 2.0524], [10.262, 8.2096, 2.0524], [10.262, 10.262, 0.0], [8.2096, 8.2096, 4.1048], [8.2096, 10.262, 6.1572], [10.262, 8.2096, 6.1572], [10.262, 10.262, 4.1048], [8.2096, 8.2096, 8.2096], [8.2096, 10.262, 10.262], [10.262, 8.2096, 10.262], [10.262, 10.262, 8.2096]]}, "relaxed_by_dft_angstrom": {"symbols": ["Ag", "Ag", "Ag", "Ag", "Ag", "Ag", "Ag", "Ag", "Ag", "Ag", "Ag", "Ag", "Ag", "Ag", "Ag", "Ag", "Ag", "Ag", "Ag", "Ag", "Ag", "Ag", "Ag", "Ag", "Ag", "Ag", "Ag", "Ag", "Ag", "Ag", "Ag", "Ag", "Ag", "Ag", "Ag", "Ag", "Ag", "Ag", "Ag", "Ag", "Ag", "Ag", "Ag", "Ag", "Ag", "Ag", "Ag", "Ag", "Ag", "Ag", "Ag", "Ag", "Ag", "Ag", "Ag", "Ag", "Ag", "Ag", "Ag", "Ag", "Ag", "Ag", "Ag", "Ag", "Ag", "Ag", "Ag", "Ag", "Ag", "Ag", "Ag", "Ag", "Ag", "Ag", "Ag", "Ag", "Ag", "Ag", "Ag", "Ag", "Ag", "Ag", "Ag", "Ag", "Ag", "Ag", "Ag", "Ag", "Ag", "Ag", "Ag", "Ag", "Ag", "Ag", "Ag", "Ag", "Ag", "Ag", "Ag", "Ag", "Ag", "Ag", "Ag", "Ag", "Ag", "Ag", "Ag", "Ag"], "cell": [[12.3144, 0.0, 0.0], [0.0, 12.3144, 0.0], [0.0, 0.0, 12.3144]], "positions": [[0.0, 0.0, 0.0], [0.0, 2.0524, 2.0524], [2.0524, 0.0, 2.0524], [2.0524, 2.0524, 0.0], [0.0, 0.0, 4.1048], [0.0, 2.0524, 6.1572], [2.0524, 0.0, 6.1572], [2.0524, 2.0524, 4.1048], [0.0, 0.0, 8.2096], [0.0, 2.0524, 10.262], [2.0524, 0.0, 10.262], [2.0524, 2.0524, 8.2096], [0.0, 4.1048, 0.0], [0.0, 6.1572, 2.0524], [2.0524, 4.1048, 2.0524], [2.0524, 6.1572, 0.0], [0.0, 4.1048, 4.1048], [0.0, 6.1572, 6.1572], [2.0524, 4.1048, 6.1572], [2.0524, 6.1572, 4.1048], [0.0, 4.1048, 8.2096], [0.0, 6.1572, 10.262], [2.0524, 4.1048, 10.262], [2.0524, 6.1572, 8.2096], [0.0, 8.2096, 0.0], [0.0, 10.262, 2.0524], [2.0524, 8.2096, 2.0524], [2.0524, 10.262, 0.0], [0.0, 8.2096, 4.1048], [0.0, 10.262, 6.1572], [2.0524, 8.2096, 6.1572], [2.0524, 10.262, 4.1048], [0.0, 8.2096, 8.2096], [0.0, 10.262, 10.262], [2.0524, 8.2096, 10.262], [2.0524, 10.262, 8.2096], [4.1048, 0.0, 0.0], [4.1048, 2.0524, 2.0524], [6.1572, 0.0, 2.0524], [6.1572, 2.0524, 0.0], [4.1048, 0.0, 4.1048], [4.1048, 2.0524, 6.1572], [6.1572, 0.0, 6.1572], [6.1572, 2.0524, 4.1048], [4.1048, 0.0, 8.2096], [4.1048, 2.0524, 10.262], [6.1572, 0.0, 10.262], [6.1572, 2.0524, 8.2096], [4.1048, 4.1048, 0.0], [4.1048, 6.1572, 2.0524], [6.1572, 4.1048, 2.0524], [6.1572, 6.1572, 0.0], [4.1048, 4.1048, 4.1048], [4.1048, 6.1572, 6.1572], [6.1572, 4.1048, 6.1572], [6.1572, 6.1572, 4.1048], [4.1048, 4.1048, 8.2096], [4.1048, 6.1572, 10.262], [6.1572, 4.1048, 10.262], [6.1572, 6.1572, 8.2096], [4.1048, 8.2096, 0.0], [4.1048, 10.262, 2.0524], [6.1572, 8.2096, 2.0524], [6.1572, 10.262, 0.0], [4.1048, 8.2096, 4.1048], [4.1048, 10.262, 6.1572], [6.1572, 8.2096, 6.1572], [6.1572, 10.262, 4.1048], [4.1048, 8.2096, 8.2096], [4.1048, 10.262, 10.262], [6.1572, 8.2096, 10.262], [6.1572, 10.262, 8.2096], [8.2096, 0.0, 0.0], [8.2096, 2.0524, 2.0524], [10.262, 0.0, 2.0524], [10.262, 2.0524, 0.0], [8.2096, 0.0, 4.1048], [8.2096, 2.0524, 6.1572], [10.262, 0.0, 6.1572], [10.262, 2.0524, 4.1048], [8.2096, 0.0, 8.2096], [8.2096, 2.0524, 10.262], [10.262, 0.0, 10.262], [10.262, 2.0524, 8.2096], [8.2096, 4.1048, 0.0], [8.2096, 6.1572, 2.0524], [10.262, 4.1048, 2.0524], [10.262, 6.1572, 0.0], [8.2096, 4.1048, 4.1048], [8.2096, 6.1572, 6.1572], [10.262, 4.1048, 6.1572], [10.262, 6.1572, 4.1048], [8.2096, 4.1048, 8.2096], [8.2096, 6.1572, 10.262], [10.262, 4.1048, 10.262], [10.262, 6.1572, 8.2096], [8.2096, 8.2096, 0.0], [8.2096, 10.262, 2.0524], [10.262, 8.2096, 2.0524], [10.262, 10.262, 0.0], [8.2096, 8.2096, 4.1048], [8.2096, 10.262, 6.1572], [10.262, 8.2096, 6.1572], [10.262, 10.262, 4.1048], [8.2096, 8.2096, 8.2096], [8.2096, 10.262, 10.262], [10.262, 8.2096, 10.262], [10.262, 10.262, 8.2096]]}}, {"cell": "grain with one Ni", "site": "in place of one Ag, 12 neighbours at 2.84 Å and the next at 4.11", "energy_from_the_grain_eV": 0.0, "k_mesh": [6, 6, 6], "energy_eV": -819465.944724142, "stress_GPa": [[0.4291, -0.0, -0.0], [-0.0, 0.4291, -0.0], [-0.0, -0.0, 0.4291]], "total_site_moment_bohr_magnetons": 0.0, "start_made_by": "relaxation in the learned potential PET-OMat", "start_angstrom": {"symbols": ["Ni", "Ag", "Ag", "Ag", "Ag", "Ag", "Ag", "Ag", "Ag", "Ag", "Ag", "Ag", "Ag", "Ag", "Ag", "Ag", "Ag", "Ag", "Ag", "Ag", "Ag", "Ag", "Ag", "Ag", "Ag", "Ag", "Ag", "Ag", "Ag", "Ag", "Ag", "Ag", "Ag", "Ag", "Ag", "Ag", "Ag", "Ag", "Ag", "Ag", "Ag", "Ag", "Ag", "Ag", "Ag", "Ag", "Ag", "Ag", "Ag", "Ag", "Ag", "Ag", "Ag", "Ag", "Ag", "Ag", "Ag", "Ag", "Ag", "Ag", "Ag", "Ag", "Ag", "Ag", "Ag", "Ag", "Ag", "Ag", "Ag", "Ag", "Ag", "Ag", "Ag", "Ag", "Ag", "Ag", "Ag", "Ag", "Ag", "Ag", "Ag", "Ag", "Ag", "Ag", "Ag", "Ag", "Ag", "Ag", "Ag", "Ag", "Ag", "Ag", "Ag", "Ag", "Ag", "Ag", "Ag", "Ag", "Ag", "Ag", "Ag", "Ag", "Ag", "Ag", "Ag", "Ag", "Ag", "Ag"], "cell": [[12.3144, 0.0, 0.0], [0.0, 12.3144, 0.0], [0.0, 0.0, 12.3144]], "positions": [[0.001141, 0.002503, 0.005775], [0.001141, 2.013898, 2.01717], [2.012536, 0.002503, 2.01717], [2.012536, 2.013898, 0.005775], [0.001141, 0.002503, 4.113781], [0.001141, 2.054846, 6.162975], [2.053484, 0.002503, 6.162975], [2.046923, 2.048284, 4.100721], [0.001141, 0.002503, 8.212169], [0.001141, 2.013898, 10.30878], [2.012536, 0.002503, 10.30878], [2.046923, 2.048284, 8.225229], [0.001141, 4.110509, 0.005775], [0.001141, 6.159703, 2.058118], [2.046923, 4.097449, 2.051556], [2.053484, 6.159703, 0.005775], [0.001141, 4.095074, 4.098346], [0.001141, 6.159703, 6.162975], [2.050019, 4.104113, 6.162975], [2.050019, 6.159703, 4.107385], [0.001141, 4.095074, 8.227604], [0.001141, 6.159703, 10.267832], [2.046923, 4.097449, 10.274394], [2.050019, 6.159703, 8.218566], [0.001141, 8.208897, 0.005775], [0.001141, 10.305508, 2.01717], [2.046923, 8.221957, 2.051556], [2.012536, 10.305508, 0.005775], [0.001141, 8.224332, 4.098346], [0.001141, 10.26456, 6.162975], [2.050019, 8.215293, 6.162975], [2.046923, 10.271122, 4.100721], [0.001141, 8.224332, 8.227604], [0.001141, 10.305508, 10.30878], [2.046923, 8.221957, 10.274394], [2.046923, 10.271122, 8.225229], [4.109147, 0.002503, 0.005775], [4.096087, 2.048284, 2.051556], [6.158341, 0.002503, 2.058118], [6.158341, 2.054846, 0.005775], [4.093712, 0.002503, 4.098346], [4.102751, 2.051381, 6.162975], [6.158341, 0.002503, 6.162975], [6.158341, 2.051381, 4.107385], [4.093712, 0.002503, 8.227604], [4.096087, 2.048284, 10.274394], [6.158341, 0.002503, 10.267832], [6.158341, 2.051381, 8.218566], [4.093712, 4.095074, 0.005775], [4.102751, 6.159703, 2.054653], [6.158341, 4.104113, 2.054653], [6.158341, 6.159703, 0.005775], [4.102391, 4.103753, 4.107025], [4.103524, 6.159703, 6.162975], [6.158341, 4.104885, 6.162975], [6.158341, 6.159703, 4.108158], [4.102391, 4.103753, 8.218925], [4.102751, 6.159703, 10.271298], [6.158341, 4.104113, 10.271298], [6.158341, 6.159703, 8.217793], [4.093712, 8.224332, 0.005775], [4.096087, 10.271122, 2.051556], [6.158341, 8.215293, 2.054653], [6.158341, 10.26456, 0.005775], [4.102391, 8.215653, 4.107025], [4.102751, 10.268026, 6.162975], [6.158341, 8.214521, 6.162975], [6.158341, 10.268026, 4.107385], [4.102391, 8.215653, 8.218925], [4.096087, 10.271122, 10.274394], [6.158341, 8.215293, 10.271298], [6.158341, 10.268026, 8.218566], [8.207536, 0.002503, 0.005775], [8.220595, 2.048284, 2.051556], [10.304147, 0.002503, 2.01717], [10.304147, 2.013898, 0.005775], [8.22297, 0.002503, 4.098346], [8.213932, 2.051381, 6.162975], [10.263199, 0.002503, 6.162975], [10.26976, 2.048284, 4.100721], [8.22297, 0.002503, 8.227604], [8.220595, 2.048284, 10.274394], [10.304147, 0.002503, 10.30878], [10.26976, 2.048284, 8.225229], [8.22297, 4.095074, 0.005775], [8.213932, 6.159703, 2.054653], [10.26976, 4.097449, 2.051556], [10.263199, 6.159703, 0.005775], [8.214291, 4.103753, 4.107025], [8.213159, 6.159703, 6.162975], [10.266664, 4.104113, 6.162975], [10.266664, 6.159703, 4.107385], [8.214291, 4.103753, 8.218925], [8.213932, 6.159703, 10.271298], [10.26976, 4.097449, 10.274394], [10.266664, 6.159703, 8.218566], [8.22297, 8.224332, 0.005775], [8.220595, 10.271122, 2.051556], [10.26976, 8.221957, 2.051556], [10.304147, 10.305508, 0.005775], [8.214291, 8.215653, 4.107025], [8.213932, 10.268026, 6.162975], [10.266664, 8.215293, 6.162975], [10.26976, 10.271122, 4.100721], [8.214291, 8.215653, 8.218925], [8.220595, 10.271122, 10.274394], [10.26976, 8.221957, 10.274394], [10.26976, 10.271122, 8.225229]]}, "relaxed_by_dft_angstrom": {"symbols": ["Ni", "Ag", "Ag", "Ag", "Ag", "Ag", "Ag", "Ag", "Ag", "Ag", "Ag", "Ag", "Ag", "Ag", "Ag", "Ag", "Ag", "Ag", "Ag", "Ag", "Ag", "Ag", "Ag", "Ag", "Ag", "Ag", "Ag", "Ag", "Ag", "Ag", "Ag", "Ag", "Ag", "Ag", "Ag", "Ag", "Ag", "Ag", "Ag", "Ag", "Ag", "Ag", "Ag", "Ag", "Ag", "Ag", "Ag", "Ag", "Ag", "Ag", "Ag", "Ag", "Ag", "Ag", "Ag", "Ag", "Ag", "Ag", "Ag", "Ag", "Ag", "Ag", "Ag", "Ag", "Ag", "Ag", "Ag", "Ag", "Ag", "Ag", "Ag", "Ag", "Ag", "Ag", "Ag", "Ag", "Ag", "Ag", "Ag", "Ag", "Ag", "Ag", "Ag", "Ag", "Ag", "Ag", "Ag", "Ag", "Ag", "Ag", "Ag", "Ag", "Ag", "Ag", "Ag", "Ag", "Ag", "Ag", "Ag", "Ag", "Ag", "Ag", "Ag", "Ag", "Ag", "Ag", "Ag", "Ag"], "cell": [[12.3144, 0.0, 0.0], [0.0, 12.3144, 0.0], [0.0, 0.0, 12.3144]], "positions": [[0.001141, 0.002503, 0.005775], [0.001141, 2.013898, 2.01717], [2.012536, 0.002503, 2.01717], [2.012536, 2.013898, 0.005775], [0.001141, 0.002503, 4.113781], [0.001141, 2.054846, 6.162975], [2.053484, 0.002503, 6.162975], [2.046922, 2.048284, 4.100721], [0.001141, 0.002503, 8.212169], [0.001141, 2.013898, 10.30878], [2.012536, 0.002503, 10.30878], [2.046922, 2.048284, 8.225229], [0.001141, 4.110509, 0.005775], [0.001141, 6.159703, 2.058118], [2.046922, 4.097449, 2.051556], [2.053484, 6.159703, 0.005775], [0.001141, 4.095074, 4.098346], [0.001141, 6.159703, 6.162975], [2.050019, 4.104113, 6.162975], [2.050019, 6.159703, 4.107385], [0.001141, 4.095074, 8.227604], [0.001141, 6.159703, 10.267832], [2.046922, 4.097449, 10.274394], [2.050019, 6.159703, 8.218565], [0.001141, 8.208897, 0.005775], [0.001141, 10.305508, 2.01717], [2.046922, 8.221957, 2.051556], [2.012536, 10.305508, 0.005775], [0.001141, 8.224332, 4.098346], [0.001141, 10.26456, 6.162975], [2.050019, 8.215293, 6.162975], [2.046922, 10.271122, 4.100721], [0.001141, 8.224332, 8.227604], [0.001141, 10.305508, 10.30878], [2.046922, 8.221957, 10.274394], [2.046922, 10.271122, 8.225229], [4.109147, 0.002503, 0.005775], [4.096087, 2.048284, 2.051556], [6.158341, 0.002503, 2.058118], [6.158341, 2.054846, 0.005775], [4.093712, 0.002503, 4.098346], [4.102751, 2.051381, 6.162975], [6.158341, 0.002503, 6.162975], [6.158341, 2.051381, 4.107385], [4.093712, 0.002503, 8.227604], [4.096087, 2.048284, 10.274394], [6.158341, 0.002503, 10.267832], [6.158341, 2.051381, 8.218565], [4.093712, 4.095074, 0.005775], [4.102751, 6.159703, 2.054653], [6.158341, 4.104113, 2.054653], [6.158341, 6.159703, 0.005775], [4.102391, 4.103753, 4.107025], [4.103524, 6.159703, 6.162975], [6.158341, 4.104885, 6.162975], [6.158341, 6.159703, 4.108157], [4.102391, 4.103753, 8.218925], [4.102751, 6.159703, 10.271298], [6.158341, 4.104113, 10.271298], [6.158341, 6.159703, 8.217793], [4.093712, 8.224332, 0.005775], [4.096087, 10.271122, 2.051556], [6.158341, 8.215293, 2.054653], [6.158341, 10.26456, 0.005775], [4.102391, 8.215653, 4.107025], [4.102751, 10.268026, 6.162975], [6.158341, 8.214521, 6.162975], [6.158341, 10.268026, 4.107385], [4.102391, 8.215653, 8.218925], [4.096087, 10.271122, 10.274394], [6.158341, 8.215293, 10.271298], [6.158341, 10.268026, 8.218565], [8.207535, 0.002503, 0.005775], [8.220595, 2.048284, 2.051556], [10.304146, 0.002503, 2.01717], [10.304146, 2.013898, 0.005775], [8.22297, 0.002503, 4.098346], [8.213932, 2.051381, 6.162975], [10.263198, 0.002503, 6.162975], [10.26976, 2.048284, 4.100721], [8.22297, 0.002503, 8.227604], [8.220595, 2.048284, 10.274394], [10.304146, 0.002503, 10.30878], [10.26976, 2.048284, 8.225229], [8.22297, 4.095074, 0.005775], [8.213932, 6.159703, 2.054653], [10.26976, 4.097449, 2.051556], [10.263198, 6.159703, 0.005775], [8.214291, 4.103753, 4.107025], [8.213159, 6.159703, 6.162975], [10.266664, 4.104113, 6.162975], [10.266664, 6.159703, 4.107385], [8.214291, 4.103753, 8.218925], [8.213932, 6.159703, 10.271298], [10.26976, 4.097449, 10.274394], [10.266664, 6.159703, 8.218565], [8.22297, 8.224332, 0.005775], [8.220595, 10.271122, 2.051556], [10.26976, 8.221957, 2.051556], [10.304146, 10.305508, 0.005775], [8.214291, 8.215653, 4.107025], [8.213932, 10.268026, 6.162975], [10.266664, 8.215293, 6.162975], [10.26976, 10.271122, 4.100721], [8.214291, 8.215653, 8.218925], [8.220595, 10.271122, 10.274394], [10.26976, 8.221957, 10.274394], [10.26976, 10.271122, 8.225229]]}}, {"cell": "clean Σ5(210) tilt boundary", "dft_version": "0.2.0", "k_mesh": [4, 4, 2], "energy_eV": -669141.2362920506, "stress_GPa": [[1.3057, 0.0132, -0.051], [0.0132, 1.2014, -0.0034], [-0.051, -0.0034, -0.1308]], "total_site_moment_bohr_magnetons": 0.0, "start_made_by": "relaxation in the learned potential PET-OMat", "start_angstrom": {"symbols": ["Ag", "Ag", "Ag", "Ag", "Ag", "Ag", "Ag", "Ag", "Ag", "Ag", "Ag", "Ag", "Ag", "Ag", "Ag", "Ag", "Ag", "Ag", "Ag", "Ag", "Ag", "Ag", "Ag", "Ag", "Ag", "Ag", "Ag", "Ag", "Ag", "Ag", "Ag", "Ag", "Ag", "Ag", "Ag", "Ag", "Ag", "Ag", "Ag", "Ag", "Ag", "Ag", "Ag", "Ag", "Ag", "Ag", "Ag", "Ag", "Ag", "Ag", "Ag", "Ag", "Ag", "Ag", "Ag", "Ag", "Ag", "Ag", "Ag", "Ag", "Ag", "Ag", "Ag", "Ag", "Ag", "Ag", "Ag", "Ag", "Ag", "Ag", "Ag", "Ag", "Ag", "Ag", "Ag", "Ag", "Ag", "Ag", "Ag", "Ag", "Ag", "Ag", "Ag", "Ag", "Ag", "Ag", "Ag", "Ag"], "cell": [[8.2096, 0.0, 0.0], [0.0, 9.178612, 0.0], [-2.086607, -0.99435, 21.018016]], "positions": [[4.089024, 8.256293, 16.627989], [6.142003, 0.903099, 17.234686], [4.088238, 2.681106, 18.264628], [4.086568, -0.025591, 19.234458], [6.138613, 1.785437, 20.091038], [6.138216, -0.969937, 21.029287], [2.067226, 1.858345, 0.949521], [4.119271, 3.669373, 1.806101], [4.117601, 0.962676, 2.775931], [2.063837, 2.740683, 3.805873], [2.064415, -0.023205, 4.41257], [4.09485, 1.889257, 15.314004], [6.152598, 3.696164, 14.006377], [2.047159, 0.931087, 13.394127], [4.10083, 2.707846, 12.372194], [4.102263, 0.012988, 11.399989], [2.05052, 1.821891, 10.520279], [4.103576, 3.630794, 9.64057], [4.10501, 0.935936, 8.668365], [6.158681, 2.712695, 7.646432], [2.053241, -0.052382, 7.034182], [4.11099, 1.754525, 5.726555], [6.141424, 3.666987, 16.627989], [-0.015197, 5.492405, 17.234686], [6.140638, 7.270412, 18.264628], [6.138968, 4.563715, 19.234458], [-0.018587, 6.374743, 20.091038], [-0.018984, 3.619369, 21.029287], [4.119626, 6.447651, 0.949521], [6.171671, 8.258678, 1.806101], [6.170001, 5.551982, 2.775931], [4.116237, 7.329989, 3.805873], [4.116815, 4.566101, 4.41257], [6.14725, 6.478562, 15.314004], [-0.004602, 8.28547, 14.006377], [4.099559, 5.520393, 13.394127], [6.15323, 7.297152, 12.372194], [6.154663, 4.602294, 11.399989], [4.10292, 6.411197, 10.520279], [6.155976, 8.2201, 9.64057], [6.15741, 5.525242, 8.668365], [0.001481, 7.302001, 7.646432], [4.105641, 4.536924, 7.034182], [6.16339, 6.343831, 5.726555], [-0.015776, 8.256293, 16.627989], [2.037203, 0.903099, 17.234686], [-0.016562, 2.681106, 18.264628], [-0.018232, -0.025591, 19.234458], [2.033813, 1.785437, 20.091038], [2.033416, -0.969937, 21.029287], [6.172026, 1.858345, 0.949521], [0.014471, 3.669373, 1.806101], [0.012801, 0.962676, 2.775931], [6.168637, 2.740683, 3.805873], [6.169215, -0.023205, 4.41257], [-0.00995, 1.889257, 15.314004], [2.047798, 3.696164, 14.006377], [6.151959, 0.931087, 13.394127], [-0.00397, 2.707846, 12.372194], [-0.002537, 0.012988, 11.399989], [6.15532, 1.821891, 10.520279], [-0.001224, 3.630794, 9.64057], [0.00021, 0.935936, 8.668365], [2.053881, 2.712695, 7.646432], [6.158041, -0.052382, 7.034182], [0.00619, 1.754525, 5.726555], [2.036624, 3.666987, 16.627989], [4.089603, 5.492405, 17.234686], [2.035838, 7.270412, 18.264628], [2.034168, 4.563715, 19.234458], [4.086213, 6.374743, 20.091038], [4.085816, 3.619369, 21.029287], [0.014826, 6.447651, 0.949521], [2.066871, 8.258678, 1.806101], [2.065201, 5.551982, 2.775931], [0.011437, 7.329989, 3.805873], [0.012015, 4.566101, 4.41257], [2.04245, 6.478562, 15.314004], [4.100198, 8.28547, 14.006377], [-0.005241, 5.520393, 13.394127], [2.04843, 7.297152, 12.372194], [2.049863, 4.602294, 11.399989], [-0.00188, 6.411197, 10.520279], [2.051176, 8.2201, 9.64057], [2.05261, 5.525242, 8.668365], [4.106281, 7.302001, 7.646432], [0.000841, 4.536924, 7.034182], [2.05859, 6.343831, 5.726555]]}, "relaxed_by_dft_angstrom": {"symbols": ["Ag", "Ag", "Ag", "Ag", "Ag", "Ag", "Ag", "Ag", "Ag", "Ag", "Ag", "Ag", "Ag", "Ag", "Ag", "Ag", "Ag", "Ag", "Ag", "Ag", "Ag", "Ag", "Ag", "Ag", "Ag", "Ag", "Ag", "Ag", "Ag", "Ag", "Ag", "Ag", "Ag", "Ag", "Ag", "Ag", "Ag", "Ag", "Ag", "Ag", "Ag", "Ag", "Ag", "Ag", "Ag", "Ag", "Ag", "Ag", "Ag", "Ag", "Ag", "Ag", "Ag", "Ag", "Ag", "Ag", "Ag", "Ag", "Ag", "Ag", "Ag", "Ag", "Ag", "Ag", "Ag", "Ag", "Ag", "Ag", "Ag", "Ag", "Ag", "Ag", "Ag", "Ag", "Ag", "Ag", "Ag", "Ag", "Ag", "Ag", "Ag", "Ag", "Ag", "Ag", "Ag", "Ag", "Ag", "Ag"], "cell": [[8.2096, 0.0, 0.0], [0.0, 9.178612, 0.0], [-2.086607, -0.99435, 21.018016]], "positions": [[4.089024, 8.256293, 16.627989], [6.142003, 0.903099, 17.234686], [4.088238, 2.681106, 18.264628], [4.086568, -0.025591, 19.234458], [6.138613, 1.785437, 20.091038], [6.138216, -0.969937, 21.029287], [2.067226, 1.858345, 0.949521], [4.119271, 3.669373, 1.806101], [4.117601, 0.962676, 2.775931], [2.063837, 2.740683, 3.805873], [2.064415, -0.023205, 4.41257], [4.09485, 1.889257, 15.314004], [6.152598, 3.696164, 14.006377], [2.047159, 0.931087, 13.394127], [4.10083, 2.707846, 12.372194], [4.102263, 0.012988, 11.399989], [2.05052, 1.821891, 10.520279], [4.103576, 3.630794, 9.64057], [4.10501, 0.935936, 8.668365], [6.158681, 2.712695, 7.646432], [2.053241, -0.052382, 7.034182], [4.11099, 1.754525, 5.726555], [6.141424, 3.666987, 16.627989], [-0.015197, 5.492405, 17.234686], [6.140638, 7.270412, 18.264628], [6.138968, 4.563715, 19.234458], [-0.018587, 6.374743, 20.091038], [-0.018984, 3.619369, 21.029287], [4.119626, 6.447651, 0.949521], [6.171671, 8.258679, 1.806101], [6.170001, 5.551982, 2.775931], [4.116237, 7.329989, 3.805873], [4.116815, 4.566101, 4.41257], [6.14725, 6.478563, 15.314004], [-0.004602, 8.28547, 14.006377], [4.099559, 5.520393, 13.394127], [6.15323, 7.297152, 12.372194], [6.154663, 4.602294, 11.399989], [4.10292, 6.411197, 10.520279], [6.155976, 8.2201, 9.64057], [6.15741, 5.525242, 8.668365], [0.001481, 7.302001, 7.646432], [4.105641, 4.536924, 7.034182], [6.16339, 6.343831, 5.726555], [-0.015776, 8.256293, 16.627989], [2.037203, 0.903099, 17.234686], [-0.016562, 2.681106, 18.264628], [-0.018232, -0.025591, 19.234458], [2.033813, 1.785437, 20.091038], [2.033416, -0.969937, 21.029287], [6.172026, 1.858345, 0.949521], [0.014471, 3.669373, 1.806101], [0.012801, 0.962676, 2.775931], [6.168637, 2.740683, 3.805873], [6.169215, -0.023205, 4.41257], [-0.00995, 1.889257, 15.314004], [2.047798, 3.696164, 14.006377], [6.151959, 0.931087, 13.394127], [-0.00397, 2.707846, 12.372194], [-0.002537, 0.012988, 11.399989], [6.15532, 1.821891, 10.520279], [-0.001224, 3.630794, 9.64057], [0.00021, 0.935936, 8.668365], [2.053881, 2.712695, 7.646432], [6.158041, -0.052382, 7.034182], [0.00619, 1.754525, 5.726555], [2.036624, 3.666987, 16.627989], [4.089603, 5.492405, 17.234686], [2.035838, 7.270412, 18.264628], [2.034168, 4.563715, 19.234458], [4.086213, 6.374743, 20.091038], [4.085816, 3.619369, 21.029287], [0.014826, 6.447651, 0.949521], [2.066871, 8.258679, 1.806101], [2.065201, 5.551982, 2.775931], [0.011437, 7.329989, 3.805873], [0.012015, 4.566101, 4.41257], [2.04245, 6.478563, 15.314004], [4.100198, 8.28547, 14.006377], [-0.005241, 5.520393, 13.394127], [2.04843, 7.297152, 12.372194], [2.049863, 4.602294, 11.399989], [-0.00188, 6.411197, 10.520279], [2.051176, 8.2201, 9.64057], [2.05261, 5.525242, 8.668365], [4.106281, 7.302001, 7.646432], [0.000841, 4.536924, 7.034182], [2.05859, 6.343831, 5.726555]]}}, {"cell": "Σ5(210) tilt boundary with one Ni", "site": "interstitial, 11 neighbours at 2.50–3.35 Å and the next at 4.13", "energy_from_the_grain_eV": -0.306, "k_mesh": [4, 4, 2], "energy_eV": -674985.9158238153, "stress_GPa": [[0.8233, 0.0168, -0.0399], [0.0168, 0.7369, -0.0019], [-0.0399, -0.0019, -0.7263]], "total_site_moment_bohr_magnetons": 0.0, "start_made_by": "relaxation in the learned potential PET-OMat", "start_angstrom": {"symbols": ["Ag", "Ag", "Ag", "Ag", "Ag", "Ag", "Ag", "Ag", "Ag", "Ag", "Ag", "Ag", "Ag", "Ag", "Ag", "Ag", "Ag", "Ag", "Ag", "Ag", "Ag", "Ag", "Ag", "Ag", "Ag", "Ag", "Ag", "Ag", "Ag", "Ag", "Ag", "Ag", "Ag", "Ag", "Ag", "Ag", "Ag", "Ag", "Ag", "Ag", "Ag", "Ag", "Ag", "Ag", "Ag", "Ag", "Ag", "Ag", "Ag", "Ag", "Ag", "Ag", "Ag", "Ag", "Ag", "Ag", "Ag", "Ag", "Ag", "Ag", "Ag", "Ag", "Ag", "Ag", "Ag", "Ag", "Ag", "Ag", "Ag", "Ag", "Ag", "Ag", "Ag", "Ag", "Ag", "Ag", "Ag", "Ag", "Ag", "Ag", "Ag", "Ag", "Ag", "Ag", "Ag", "Ag", "Ag", "Ag", "Ni"], "cell": [[8.2096, 0.0, 0.0], [0.0, 9.178612, 0.0], [-2.086607, -0.99435, 21.018016]], "positions": [[4.081662, 8.232179, 16.641228], [6.14538, 0.887715, 17.268462], [4.08201, 2.694691, 18.235897], [4.081269, -0.011435, 19.244843], [6.121101, 1.79772, 20.102551], [6.135119, -0.938136, 21.065328], [2.06125, 1.885161, 0.965809], [4.117803, 3.694116, 1.816599], [4.110954, 0.998156, 2.796651], [2.057933, 2.776048, 3.818258], [2.058553, 0.011705, 4.419976], [4.086451, 1.716605, 15.325462], [6.219869, 3.676729, 13.987343], [2.031482, 0.909196, 13.377779], [4.092081, 2.717858, 12.414268], [4.092509, 0.019407, 11.405184], [2.055243, 1.826591, 10.522281], [4.09395, 3.641013, 9.647497], [4.093718, 0.945626, 8.669021], [6.145746, 2.726286, 7.650675], [2.039944, -0.030828, 7.032129], [4.100614, 1.77877, 5.735313], [6.201671, 3.652873, 16.650823], [-0.021066, 5.515125, 17.287943], [6.149034, 7.301549, 18.314986], [6.152067, 4.569284, 19.275496], [-0.024328, 6.394179, 20.131909], [-0.023952, 3.632705, 21.060345], [4.111011, 6.472723, 0.980274], [6.164728, 8.291143, 1.844339], [6.161281, 5.580159, 2.781902], [4.110808, 7.363323, 3.831621], [4.113076, 4.59675, 4.418956], [6.052018, 6.375236, 15.319536], [-0.012101, 8.261429, 14.019059], [4.091452, 5.559224, 13.128956], [6.162331, 7.322697, 12.337484], [6.167529, 4.603792, 11.364101], [4.093672, 6.443375, 10.437781], [6.15207, 8.239099, 9.624899], [6.15334, 5.54035, 8.643211], [-0.008708, 7.317949, 7.624517], [4.094372, 4.545768, 7.037701], [6.15739, 6.360185, 5.721037], [-0.023565, 8.232682, 16.631347], [2.019948, 0.887571, 17.268667], [-0.021952, 2.676009, 18.31042], [-0.02376, -0.016517, 19.252845], [2.040535, 1.798118, 20.104409], [2.024585, -0.938045, 21.064935], [6.16527, 1.880809, 0.967034], [0.002537, 3.692779, 1.811075], [0.007628, 0.999013, 2.796872], [6.162103, 2.773888, 3.821242], [6.163219, 0.015687, 4.428829], [-0.018622, 1.828055, 15.320731], [1.959415, 3.674217, 13.984506], [6.149512, 0.908984, 13.38031], [-0.015158, 2.690933, 12.329329], [-0.011839, 0.013169, 11.397701], [6.130583, 1.825757, 10.521254], [-0.011833, 3.631063, 9.615596], [-0.009379, 0.947772, 8.671816], [2.04558, 2.726461, 7.65336], [6.149278, -0.030979, 7.038591], [-0.000755, 1.779486, 5.735852], [1.965489, 3.652452, 16.648299], [4.081832, 5.536585, 17.496317], [2.0144, 7.303044, 18.315727], [2.010363, 4.569824, 19.274046], [4.080696, 6.413379, 20.174267], [4.079119, 3.639008, 21.032298], [0.010501, 6.471453, 0.98139], [2.060595, 8.287153, 1.82886], [2.061746, 5.580908, 2.790797], [0.004212, 7.364927, 3.826257], [0.003671, 4.599002, 4.405779], [2.124416, 6.373433, 15.316085], [4.090422, 8.248551, 14.00531], [-0.014357, 5.543771, 13.35454], [2.022034, 7.322154, 12.335014], [2.017563, 4.603797, 11.363805], [-0.011944, 6.423523, 10.485874], [2.035827, 8.23993, 9.62189], [2.036011, 5.540146, 8.644378], [4.095872, 7.320209, 7.612204], [-0.009662, 4.544676, 7.020011], [2.048011, 6.359324, 5.722762], [4.086492, 4.326946, 15.306503]]}, "relaxed_by_dft_angstrom": {"symbols": ["Ag", "Ag", "Ag", "Ag", "Ag", "Ag", "Ag", "Ag", "Ag", "Ag", "Ag", "Ag", "Ag", "Ag", "Ag", "Ag", "Ag", "Ag", "Ag", "Ag", "Ag", "Ag", "Ag", "Ag", "Ag", "Ag", "Ag", "Ag", "Ag", "Ag", "Ag", "Ag", "Ag", "Ag", "Ag", "Ag", "Ag", "Ag", "Ag", "Ag", "Ag", "Ag", "Ag", "Ag", "Ag", "Ag", "Ag", "Ag", "Ag", "Ag", "Ag", "Ag", "Ag", "Ag", "Ag", "Ag", "Ag", "Ag", "Ag", "Ag", "Ag", "Ag", "Ag", "Ag", "Ag", "Ag", "Ag", "Ag", "Ag", "Ag", "Ag", "Ag", "Ag", "Ag", "Ag", "Ag", "Ag", "Ag", "Ag", "Ag", "Ag", "Ag", "Ag", "Ag", "Ag", "Ag", "Ag", "Ag", "Ni"], "cell": [[8.2096, 0.0, 0.0], [0.0, 9.178612, 0.0], [-2.086607, -0.99435, 21.018016]], "positions": [[4.081662, 8.232179, 16.641228], [6.14538, 0.887715, 17.268462], [4.08201, 2.694691, 18.235897], [4.081269, -0.011435, 19.244843], [6.121101, 1.79772, 20.102551], [6.135119, -0.938136, 21.065328], [2.06125, 1.885161, 0.965809], [4.117803, 3.694116, 1.816599], [4.110954, 0.998156, 2.796651], [2.057933, 2.776048, 3.818258], [2.058553, 0.011705, 4.419976], [4.086451, 1.716605, 15.325462], [6.219869, 3.676729, 13.987343], [2.031482, 0.909196, 13.377779], [4.092081, 2.717858, 12.414268], [4.092509, 0.019407, 11.405184], [2.055243, 1.826591, 10.522281], [4.09395, 3.641013, 9.647497], [4.093718, 0.945626, 8.669021], [6.145746, 2.726286, 7.650675], [2.039944, -0.030828, 7.032129], [4.100614, 1.77877, 5.735313], [6.201671, 3.652873, 16.650823], [-0.021066, 5.515125, 17.287943], [6.149034, 7.301549, 18.314986], [6.152067, 4.569284, 19.275496], [-0.024328, 6.394179, 20.131909], [-0.023952, 3.632705, 21.060345], [4.111011, 6.472723, 0.980274], [6.164728, 8.291143, 1.844339], [6.161281, 5.580159, 2.781902], [4.110808, 7.363323, 3.831621], [4.113076, 4.59675, 4.418956], [6.052018, 6.375236, 15.319536], [-0.012101, 8.261429, 14.019059], [4.091452, 5.559224, 13.128956], [6.162331, 7.322697, 12.337484], [6.167529, 4.603792, 11.364101], [4.093672, 6.443375, 10.437781], [6.15207, 8.239099, 9.624899], [6.15334, 5.54035, 8.643211], [-0.008708, 7.317949, 7.624517], [4.094372, 4.545768, 7.037701], [6.15739, 6.360185, 5.721037], [-0.023565, 8.232682, 16.631347], [2.019948, 0.887571, 17.268667], [-0.021952, 2.676009, 18.31042], [-0.02376, -0.016517, 19.252845], [2.040535, 1.798118, 20.104409], [2.024585, -0.938045, 21.064935], [6.16527, 1.880809, 0.967034], [0.002537, 3.692779, 1.811075], [0.007628, 0.999013, 2.796872], [6.162103, 2.773888, 3.821242], [6.163219, 0.015687, 4.428829], [-0.018622, 1.828055, 15.320731], [1.959415, 3.674217, 13.984506], [6.149512, 0.908984, 13.38031], [-0.015158, 2.690933, 12.329329], [-0.011839, 0.013169, 11.397701], [6.130583, 1.825757, 10.521254], [-0.011833, 3.631063, 9.615596], [-0.009379, 0.947772, 8.671816], [2.04558, 2.726461, 7.65336], [6.149278, -0.030979, 7.038591], [-0.000755, 1.779486, 5.735852], [1.965489, 3.652452, 16.648299], [4.081832, 5.536585, 17.496317], [2.0144, 7.303044, 18.315727], [2.010363, 4.569824, 19.274046], [4.080696, 6.413379, 20.174267], [4.079119, 3.639008, 21.032298], [0.010501, 6.471453, 0.98139], [2.060595, 8.287153, 1.82886], [2.061746, 5.580908, 2.790797], [0.004212, 7.364927, 3.826257], [0.003671, 4.599002, 4.405779], [2.124416, 6.373433, 15.316085], [4.090422, 8.248551, 14.00531], [-0.014357, 5.543771, 13.35454], [2.022034, 7.322154, 12.335014], [2.017563, 4.603797, 11.363805], [-0.011944, 6.423523, 10.485874], [2.035827, 8.23993, 9.62189], [2.036011, 5.540146, 8.644378], [4.095872, 7.320209, 7.612204], [-0.009662, 4.544676, 7.020011], [2.048011, 6.359324, 5.722762], [4.086492, 4.326946, 15.306503]]}}, {"cell": "Σ5(210) tilt boundary with one Ni", "site": "in place of one Ag, 0.5 Å from site 1, with like sites only 2.62 Å apart, 9 neighbours at 2.54–2.70 Å and the next at 3.62", "energy_from_the_grain_eV": -0.186, "k_mesh": [4, 4, 2], "energy_eV": -667381.8312620382, "stress_GPa": [[1.6297, 0.0152, -0.0431], [0.0152, 1.6, 0.3429], [-0.0431, 0.3429, 0.813]], "total_site_moment_bohr_magnetons": 0.0, "start_made_by": "relaxation in the learned potential PET-OMat", "start_angstrom": {"symbols": ["Ag", "Ag", "Ag", "Ag", "Ag", "Ag", "Ag", "Ag", "Ag", "Ag", "Ag", "Ag", "Ag", "Ag", "Ag", "Ag", "Ag", "Ag", "Ag", "Ag", "Ag", "Ag", "Ag", "Ag", "Ag", "Ag", "Ag", "Ag", "Ag", "Ag", "Ag", "Ag", "Ag", "Ag", "Ag", "Ag", "Ag", "Ag", "Ag", "Ag", "Ag", "Ag", "Ag", "Ag", "Ni", "Ag", "Ag", "Ag", "Ag", "Ag", "Ag", "Ag", "Ag", "Ag", "Ag", "Ag", "Ag", "Ag", "Ag", "Ag", "Ag", "Ag", "Ag", "Ag", "Ag", "Ag", "Ag", "Ag", "Ag", "Ag", "Ag", "Ag", "Ag", "Ag", "Ag", "Ag", "Ag", "Ag", "Ag", "Ag", "Ag", "Ag", "Ag", "Ag", "Ag", "Ag", "Ag", "Ag"], "cell": [[8.2096, 0.0, 0.0], [0.0, 9.178612, 0.0], [-2.086607, -0.99435, 21.018016]], "positions": [[4.09097, 8.266533, 16.708175], [6.485184, 0.556032, 16.715757], [4.089124, 2.339243, 18.25394], [4.086254, -0.244929, 19.330144], [6.162057, 1.588787, 20.045173], [6.174639, -1.150399, 21.025251], [2.067677, 1.689985, 0.894393], [4.11097, 3.515197, 1.796524], [4.109136, 0.813922, 2.773557], [2.064884, 2.601374, 3.776044], [2.06576, -0.155877, 4.446762], [4.092255, 1.899574, 15.308894], [6.113916, 3.991047, 14.076563], [2.030817, 1.174097, 13.434303], [4.100358, 2.936502, 12.411613], [4.101403, 0.226226, 11.464417], [2.041349, 2.028689, 10.564365], [4.103053, 3.828646, 9.676258], [4.105584, 1.104869, 8.7169], [6.159738, 2.868792, 7.659992], [2.04944, 0.103198, 7.074464], [4.107418, 1.75493, 5.741012], [6.052171, 3.411364, 16.664205], [-0.015181, 5.195131, 17.13622], [6.144141, 7.11281, 18.240472], [6.125711, 4.384994, 19.216472], [-0.017174, 6.198661, 20.041099], [-0.018153, 3.445767, 20.995053], [4.117765, 6.280987, 0.926991], [6.172383, 8.110585, 1.806006], [6.17009, 5.399027, 2.755181], [4.119052, 7.192386, 3.779832], [4.121455, 4.432314, 4.423754], [6.147039, 6.669676, 15.359987], [-0.005285, 8.593498, 14.365432], [4.098017, 5.783483, 13.388556], [6.207895, 7.550046, 12.472532], [6.15159, 4.840119, 11.442895], [4.102619, 6.641237, 10.566928], [6.169315, 8.417918, 9.705463], [6.15426, 5.706034, 8.695679], [-0.000592, 7.460071, 7.658391], [4.103888, 4.690029, 7.049566], [6.158828, 6.344755, 5.728646], [-0.010625, 7.727861, 16.755858], [1.701103, 0.561771, 16.73704], [-0.015535, 2.481855, 18.22014], [-0.016888, -0.221194, 19.090002], [2.012622, 1.589165, 20.045209], [1.998281, -1.150825, 21.025896], [6.172212, 1.700522, 0.953842], [0.022902, 3.514517, 1.794309], [0.022431, 0.814178, 2.774926], [6.167986, 2.600819, 3.778693], [6.169434, -0.151317, 4.434741], [-0.007335, 2.291188, 15.188805], [2.083732, 3.98905, 14.074863], [6.165799, 1.174786, 13.439042], [-0.005318, 2.994868, 12.390788], [-0.00521, 0.227203, 11.555834], [6.162007, 2.028758, 10.565806], [-0.003412, 3.831849, 9.660026], [-0.003231, 1.098336, 8.732568], [2.04946, 2.869929, 7.665462], [6.158504, 0.100918, 7.065623], [0.006487, 1.755511, 5.740813], [2.130503, 3.417063, 16.664566], [4.092963, 5.379406, 17.171608], [2.037228, 7.110802, 18.241672], [2.050153, 4.385733, 19.217464], [4.088459, 6.192294, 20.078017], [4.086434, 3.422512, 20.995241], [0.017677, 6.280829, 0.927666], [2.066269, 8.096887, 1.821377], [2.066318, 5.397343, 2.767805], [0.009253, 7.191748, 3.783488], [0.008853, 4.43026, 4.418779], [2.043548, 6.665537, 15.361579], [4.098556, 8.500534, 14.070685], [-0.005976, 5.78515, 13.480815], [1.991119, 7.549152, 12.473152], [2.050433, 4.839835, 11.44197], [-0.003972, 6.621321, 10.565625], [2.034755, 8.417507, 9.70928], [2.053297, 5.706893, 8.696789], [4.104398, 7.463083, 7.666475], [-0.000165, 4.696087, 7.041294], [2.060892, 6.344243, 5.730354]]}, "relaxed_by_dft_angstrom": {"symbols": ["Ag", "Ag", "Ag", "Ag", "Ag", "Ag", "Ag", "Ag", "Ag", "Ag", "Ag", "Ag", "Ag", "Ag", "Ag", "Ag", "Ag", "Ag", "Ag", "Ag", "Ag", "Ag", "Ag", "Ag", "Ag", "Ag", "Ag", "Ag", "Ag", "Ag", "Ag", "Ag", "Ag", "Ag", "Ag", "Ag", "Ag", "Ag", "Ag", "Ag", "Ag", "Ag", "Ag", "Ag", "Ni", "Ag", "Ag", "Ag", "Ag", "Ag", "Ag", "Ag", "Ag", "Ag", "Ag", "Ag", "Ag", "Ag", "Ag", "Ag", "Ag", "Ag", "Ag", "Ag", "Ag", "Ag", "Ag", "Ag", "Ag", "Ag", "Ag", "Ag", "Ag", "Ag", "Ag", "Ag", "Ag", "Ag", "Ag", "Ag", "Ag", "Ag", "Ag", "Ag", "Ag", "Ag", "Ag", "Ag"], "cell": [[8.2096, 0.0, 0.0], [0.0, 9.178612, 0.0], [-2.086607, -0.99435, 21.018016]], "positions": [[4.09097, 8.266533, 16.708175], [6.485184, 0.556032, 16.715757], [4.089124, 2.339243, 18.25394], [4.086254, -0.244929, 19.330144], [6.162057, 1.588787, 20.045173], [6.174639, -1.150399, 21.025251], [2.067677, 1.689985, 0.894393], [4.11097, 3.515197, 1.796524], [4.109136, 0.813922, 2.773557], [2.064884, 2.601374, 3.776044], [2.06576, -0.155877, 4.446762], [4.092255, 1.899574, 15.308894], [6.113916, 3.991047, 14.076563], [2.030817, 1.174097, 13.434303], [4.100358, 2.936502, 12.411613], [4.101403, 0.226226, 11.464417], [2.041349, 2.028689, 10.564365], [4.103053, 3.828646, 9.676258], [4.105584, 1.104869, 8.7169], [6.159738, 2.868792, 7.659992], [2.04944, 0.103198, 7.074464], [4.107418, 1.75493, 5.741012], [6.052171, 3.411364, 16.664205], [-0.015181, 5.195131, 17.13622], [6.144141, 7.11281, 18.240472], [6.125711, 4.384994, 19.216472], [-0.017174, 6.198661, 20.041099], [-0.018153, 3.445767, 20.995053], [4.117765, 6.280987, 0.926991], [6.172383, 8.110585, 1.806006], [6.17009, 5.399027, 2.755181], [4.119052, 7.192386, 3.779832], [4.121455, 4.432314, 4.423754], [6.147039, 6.669676, 15.359987], [-0.005285, 8.593498, 14.365432], [4.098017, 5.783483, 13.388556], [6.207895, 7.550046, 12.472532], [6.15159, 4.840119, 11.442895], [4.102619, 6.641237, 10.566928], [6.169315, 8.417918, 9.705463], [6.15426, 5.706034, 8.695679], [-0.000592, 7.460071, 7.658391], [4.103888, 4.690029, 7.049566], [6.158828, 6.344755, 5.728646], [-0.010625, 7.727861, 16.755858], [1.701103, 0.561771, 16.73704], [-0.015535, 2.481855, 18.22014], [-0.016888, -0.221194, 19.090002], [2.012622, 1.589165, 20.045209], [1.998281, -1.150825, 21.025896], [6.172212, 1.700522, 0.953842], [0.022902, 3.514517, 1.794309], [0.022431, 0.814178, 2.774926], [6.167986, 2.600819, 3.778693], [6.169434, -0.151317, 4.434741], [-0.007335, 2.291188, 15.188805], [2.083732, 3.98905, 14.074863], [6.165799, 1.174786, 13.439042], [-0.005318, 2.994868, 12.390788], [-0.00521, 0.227203, 11.555834], [6.162007, 2.028758, 10.565806], [-0.003412, 3.831849, 9.660026], [-0.003231, 1.098336, 8.732568], [2.04946, 2.869929, 7.665462], [6.158504, 0.100918, 7.065623], [0.006487, 1.755511, 5.740813], [2.130503, 3.417063, 16.664566], [4.092963, 5.379406, 17.171608], [2.037228, 7.110802, 18.241672], [2.050153, 4.385733, 19.217464], [4.088459, 6.192294, 20.078017], [4.086434, 3.422512, 20.995241], [0.017677, 6.280829, 0.927666], [2.066269, 8.096887, 1.821377], [2.066318, 5.397343, 2.767805], [0.009253, 7.191748, 3.783488], [0.008853, 4.43026, 4.418779], [2.043548, 6.665537, 15.361579], [4.098556, 8.500534, 14.070685], [-0.005976, 5.78515, 13.480815], [1.991119, 7.549152, 12.473152], [2.050433, 4.839835, 11.44197], [-0.003972, 6.621321, 10.565625], [2.034755, 8.417507, 9.70928], [2.053297, 5.706893, 8.696789], [4.104398, 7.463083, 7.666475], [-0.000165, 4.696087, 7.041294], [2.060892, 6.344243, 5.730354]]}}, {"cell": "Σ5(210) tilt boundary with one Ni", "site": "in place of one Ag, 0.0 Å from site 5, with like sites only 2.87 Å apart, 12 neighbours at 2.67–2.96 Å and the next at 4.05", "energy_from_the_grain_eV": -0.033, "k_mesh": [4, 4, 2], "energy_eV": -667381.7090352791, "stress_GPa": [[1.6752, 0.0114, -0.0461], [0.0114, 1.6823, 0.0194], [-0.0461, 0.0194, 0.3498]], "total_site_moment_bohr_magnetons": 0.0, "start_made_by": "relaxation in the learned potential PET-OMat", "start_angstrom": {"symbols": ["Ag", "Ag", "Ag", "Ag", "Ag", "Ag", "Ag", "Ag", "Ag", "Ag", "Ag", "Ag", "Ag", "Ag", "Ag", "Ag", "Ag", "Ni", "Ag", "Ag", "Ag", "Ag", "Ag", "Ag", "Ag", "Ag", "Ag", "Ag", "Ag", "Ag", "Ag", "Ag", "Ag", "Ag", "Ag", "Ag", "Ag", "Ag", "Ag", "Ag", "Ag", "Ag", "Ag", "Ag", "Ag", "Ag", "Ag", "Ag", "Ag", "Ag", "Ag", "Ag", "Ag", "Ag", "Ag", "Ag", "Ag", "Ag", "Ag", "Ag", "Ag", "Ag", "Ag", "Ag", "Ag", "Ag", "Ag", "Ag", "Ag", "Ag", "Ag", "Ag", "Ag", "Ag", "Ag", "Ag", "Ag", "Ag", "Ag", "Ag", "Ag", "Ag", "Ag", "Ag", "Ag", "Ag", "Ag", "Ag"], "cell": [[8.2096, 0.0, 0.0], [0.0, 9.178612, 0.0], [-2.086607, -0.99435, 21.018016]], "positions": [[4.086646, 8.261368, 16.629734], [6.140539, 0.910604, 17.237683], [4.086572, 2.689299, 18.262794], [4.085883, -0.015882, 19.239384], [6.138687, 1.794959, 20.100541], [6.13779, -0.96181, 21.03784], [2.068674, 1.867386, 0.960292], [4.118379, 3.683536, 1.842229], [4.117295, 0.967378, 2.793062], [2.067398, 2.751487, 3.822668], [2.059528, -0.013434, 4.430316], [4.095199, 1.883536, 15.29262], [6.151662, 3.682688, 13.985249], [2.053773, 0.92012, 13.365053], [4.102879, 2.712629, 12.313765], [4.103162, -0.015444, 11.393975], [2.094044, 1.850794, 10.497097], [4.103888, 3.639241, 9.648523], [4.105019, 1.010109, 8.688417], [6.146911, 2.735078, 7.713386], [2.062479, -0.02833, 7.053522], [4.110731, 1.772938, 5.743726], [6.140202, 3.671525, 16.613966], [-0.016789, 5.498092, 17.243625], [6.141403, 7.278529, 18.265988], [6.137801, 4.568328, 19.233332], [-0.019309, 6.382349, 20.099221], [-0.01709, 3.627812, 21.03993], [4.119294, 6.455701, 0.957074], [6.171203, 8.265324, 1.819775], [6.161578, 5.558249, 2.798035], [4.116362, 7.338771, 3.827271], [4.116641, 4.581725, 4.481084], [6.15662, 6.46739, 15.306019], [-0.003124, 8.268116, 13.986632], [4.101372, 5.510498, 13.403484], [6.146252, 7.271824, 12.361683], [6.093335, 4.565295, 11.360729], [4.103888, 6.361525, 10.490907], [6.148889, 8.218569, 9.643861], [6.1413, 5.501635, 8.691746], [0.001182, 7.306514, 7.679871], [4.104693, 4.505021, 7.127406], [6.162897, 6.351987, 5.75617], [-0.017054, 8.262278, 16.616611], [2.035229, 0.911081, 17.238158], [-0.01708, 2.689109, 18.263439], [-0.017939, -0.017698, 19.234102], [2.03326, 1.796251, 20.105091], [2.032786, -0.961526, 21.038078], [6.169146, 1.867278, 0.962781], [0.014054, 3.679731, 1.820867], [0.012942, 0.974476, 2.790792], [6.164679, 2.751479, 3.823782], [6.17463, -0.013877, 4.430195], [-0.010049, 1.879842, 15.295941], [2.052418, 3.68282, 13.984638], [6.148319, 0.920011, 13.365055], [-0.002527, 2.697637, 12.354793], [-0.001556, 0.018291, 11.384759], [6.113448, 1.851027, 10.496886], [-0.00061, 3.633344, 9.657353], [0.000137, 0.94289, 8.681675], [2.064254, 2.73477, 7.713821], [6.14794, -0.028235, 7.053439], [0.00655, 1.781723, 5.762016], [2.034257, 3.671925, 16.612979], [4.087939, 5.49837, 17.234833], [2.033106, 7.278728, 18.266362], [2.034404, 4.569066, 19.230771], [4.08629, 6.382544, 20.096287], [4.082566, 3.627043, 21.040167], [0.013761, 6.451997, 0.959854], [2.065747, 8.265817, 1.819962], [2.073702, 5.55872, 2.798046], [0.011685, 7.334845, 3.816239], [0.011998, 4.576039, 4.429069], [2.032999, 6.466029, 15.305498], [4.101934, 8.275077, 14.006645], [-0.003843, 5.497103, 13.347356], [2.05855, 7.271755, 12.361723], [2.113225, 4.566273, 11.360274], [-0.001388, 6.394884, 10.529341], [2.059409, 8.218509, 9.643822], [2.068533, 5.501995, 8.691918], [4.105909, 7.312527, 7.656438], [-0.0001, 4.545191, 7.052274], [2.058833, 6.351124, 5.756035]]}, "relaxed_by_dft_angstrom": {"symbols": ["Ag", "Ag", "Ag", "Ag", "Ag", "Ag", "Ag", "Ag", "Ag", "Ag", "Ag", "Ag", "Ag", "Ag", "Ag", "Ag", "Ag", "Ni", "Ag", "Ag", "Ag", "Ag", "Ag", "Ag", "Ag", "Ag", "Ag", "Ag", "Ag", "Ag", "Ag", "Ag", "Ag", "Ag", "Ag", "Ag", "Ag", "Ag", "Ag", "Ag", "Ag", "Ag", "Ag", "Ag", "Ag", "Ag", "Ag", "Ag", "Ag", "Ag", "Ag", "Ag", "Ag", "Ag", "Ag", "Ag", "Ag", "Ag", "Ag", "Ag", "Ag", "Ag", "Ag", "Ag", "Ag", "Ag", "Ag", "Ag", "Ag", "Ag", "Ag", "Ag", "Ag", "Ag", "Ag", "Ag", "Ag", "Ag", "Ag", "Ag", "Ag", "Ag", "Ag", "Ag", "Ag", "Ag", "Ag", "Ag"], "cell": [[8.2096, 0.0, 0.0], [0.0, 9.178612, 0.0], [-2.086607, -0.99435, 21.018016]], "positions": [[4.086646, 8.261368, 16.629734], [6.140539, 0.910604, 17.237683], [4.086572, 2.689299, 18.262794], [4.085883, -0.015882, 19.239384], [6.138687, 1.794959, 20.100541], [6.13779, -0.96181, 21.03784], [2.068674, 1.867386, 0.960292], [4.118379, 3.683536, 1.842229], [4.117295, 0.967378, 2.793062], [2.067398, 2.751487, 3.822668], [2.059528, -0.013434, 4.430316], [4.095199, 1.883536, 15.29262], [6.151662, 3.682688, 13.985249], [2.053773, 0.92012, 13.365053], [4.102879, 2.712629, 12.313765], [4.103162, -0.015444, 11.393975], [2.094044, 1.850794, 10.497097], [4.103888, 3.639241, 9.648523], [4.105019, 1.010109, 8.688417], [6.146911, 2.735078, 7.713386], [2.062479, -0.02833, 7.053522], [4.110731, 1.772938, 5.743726], [6.140202, 3.671525, 16.613966], [-0.016789, 5.498092, 17.243625], [6.141403, 7.278529, 18.265988], [6.137801, 4.568328, 19.233332], [-0.019309, 6.382349, 20.099221], [-0.01709, 3.627812, 21.03993], [4.119294, 6.455701, 0.957074], [6.171203, 8.265324, 1.819775], [6.161578, 5.558249, 2.798035], [4.116362, 7.338771, 3.827271], [4.116641, 4.581725, 4.481084], [6.15662, 6.46739, 15.306019], [-0.003124, 8.268116, 13.986632], [4.101372, 5.510498, 13.403484], [6.146252, 7.271824, 12.361683], [6.093335, 4.565295, 11.360729], [4.103888, 6.361525, 10.490907], [6.148889, 8.218569, 9.643861], [6.1413, 5.501635, 8.691746], [0.001182, 7.306514, 7.679871], [4.104693, 4.505021, 7.127406], [6.162897, 6.351987, 5.75617], [-0.017054, 8.262278, 16.616611], [2.035229, 0.911081, 17.238158], [-0.01708, 2.689109, 18.263439], [-0.017939, -0.017698, 19.234102], [2.03326, 1.796251, 20.105091], [2.032786, -0.961526, 21.038078], [6.169146, 1.867278, 0.962781], [0.014054, 3.679731, 1.820867], [0.012942, 0.974476, 2.790792], [6.164679, 2.751479, 3.823782], [6.17463, -0.013877, 4.430195], [-0.010049, 1.879842, 15.295941], [2.052418, 3.68282, 13.984638], [6.148319, 0.920011, 13.365055], [-0.002527, 2.697637, 12.354793], [-0.001556, 0.018291, 11.384759], [6.113448, 1.851027, 10.496886], [-0.00061, 3.633344, 9.657353], [0.000137, 0.94289, 8.681675], [2.064254, 2.73477, 7.713821], [6.14794, -0.028235, 7.053439], [0.00655, 1.781723, 5.762016], [2.034257, 3.671925, 16.612979], [4.087939, 5.49837, 17.234833], [2.033106, 7.278728, 18.266362], [2.034404, 4.569066, 19.230771], [4.08629, 6.382544, 20.096287], [4.082566, 3.627043, 21.040167], [0.013761, 6.451997, 0.959854], [2.065747, 8.265817, 1.819962], [2.073702, 5.55872, 2.798046], [0.011685, 7.334845, 3.816239], [0.011998, 4.576039, 4.429069], [2.032999, 6.466029, 15.305498], [4.101934, 8.275077, 14.006645], [-0.003843, 5.497103, 13.347356], [2.05855, 7.271755, 12.361723], [2.113225, 4.566273, 11.360274], [-0.001388, 6.394884, 10.529341], [2.059409, 8.218509, 9.643822], [2.068533, 5.501995, 8.691918], [4.105909, 7.312527, 7.656438], [-0.0001, 4.545191, 7.052274], [2.058833, 6.351124, 5.756035]]}}, {"cell": "clean Σ9(221) tilt boundary", "dft_version": "0.2.0", "k_mesh": [4, 4, 2], "energy_eV": -729973.9654584253, "stress_GPa": [[0.9094, 0.0, -0.0], [0.0, -0.1898, 0.0012], [-0.0, 0.0012, -0.1653]], "total_site_moment_bohr_magnetons": 0.0, "start_made_by": "relaxation in the learned potential PET-OMat", "start_angstrom": {"symbols": ["Ag", "Ag", "Ag", "Ag", "Ag", "Ag", "Ag", "Ag", "Ag", "Ag", "Ag", "Ag", "Ag", "Ag", "Ag", "Ag", "Ag", "Ag", "Ag", "Ag", "Ag", "Ag", "Ag", "Ag", "Ag", "Ag", "Ag", "Ag", "Ag", "Ag", "Ag", "Ag", "Ag", "Ag", "Ag", "Ag", "Ag", "Ag", "Ag", "Ag", "Ag", "Ag", "Ag", "Ag", "Ag", "Ag", "Ag", "Ag", "Ag", "Ag", "Ag", "Ag", "Ag", "Ag", "Ag", "Ag", "Ag", "Ag", "Ag", "Ag", "Ag", "Ag", "Ag", "Ag", "Ag", "Ag", "Ag", "Ag", "Ag", "Ag", "Ag", "Ag", "Ag", "Ag", "Ag", "Ag", "Ag", "Ag", "Ag", "Ag", "Ag", "Ag", "Ag", "Ag", "Ag", "Ag", "Ag", "Ag", "Ag", "Ag", "Ag", "Ag", "Ag", "Ag", "Ag", "Ag"], "cell": [[8.707596, 0.0, -0.0], [-0.0, 8.707596, -0.0], [0.0, -0.87076, 22.539511]], "positions": [[0.721107, 5.164327, 16.982692], [2.172373, 0.85327, 18.207372], [0.721107, 3.188183, 18.85959], [2.172373, 5.669962, 19.395938], [0.721107, -0.659623, 20.12996], [2.172373, 1.745143, 20.911504], [0.721107, 4.210205, 21.51801], [2.172373, 6.636723, 22.15543], [0.721107, 1.18628, 0.41057], [2.172373, 3.612797, 1.04799], [0.721107, 6.07786, 1.654497], [2.172373, 8.482626, 2.43604], [0.721107, 2.153041, 3.170062], [2.172373, 4.634819, 3.706411], [0.721107, 6.969732, 4.358628], [2.172373, 2.658675, 5.583309], [2.172373, 7.520952, 16.382705], [0.721107, 1.277627, 15.784224], [2.172373, 3.648886, 15.05628], [0.721107, 6.07953, 14.312937], [2.172373, -0.187838, 13.683051], [0.721107, 2.218915, 13.018023], [2.172373, 4.634779, 12.289835], [0.721107, 7.057175, 11.613167], [2.172373, 0.765828, 10.952833], [0.721107, 3.188224, 10.276165], [2.172373, 5.604088, 9.547977], [0.721107, 8.010841, 8.882949], [2.172373, 1.743473, 8.253064], [0.721107, 4.174116, 7.50972], [2.172373, 6.545376, 6.781776], [0.721107, 0.302051, 6.183296], [3.623639, 5.164327, 16.982692], [5.074905, 0.85327, 18.207372], [3.623639, 3.188183, 18.85959], [5.074905, 5.669962, 19.395938], [3.623639, -0.659623, 20.12996], [5.074905, 1.745143, 20.911504], [3.623639, 4.210205, 21.51801], [5.074905, 6.636723, 22.15543], [3.623639, 1.18628, 0.41057], [5.074905, 3.612797, 1.04799], [3.623639, 6.07786, 1.654497], [5.074905, 8.482626, 2.43604], [3.623639, 2.153041, 3.170062], [5.074905, 4.634819, 3.706411], [3.623639, 6.969732, 4.358628], [5.074905, 2.658675, 5.583309], [5.074905, 7.520952, 16.382705], [3.623639, 1.277627, 15.784224], [5.074905, 3.648886, 15.05628], [3.623639, 6.07953, 14.312937], [5.074905, -0.187838, 13.683051], [3.623639, 2.218915, 13.018023], [5.074905, 4.634779, 12.289835], [3.623639, 7.057175, 11.613167], [5.074905, 0.765828, 10.952833], [3.623639, 3.188224, 10.276165], [5.074905, 5.604088, 9.547977], [3.623639, 8.010841, 8.882949], [5.074905, 1.743473, 8.253064], [3.623639, 4.174116, 7.50972], [5.074905, 6.545376, 6.781776], [3.623639, 0.302051, 6.183296], [6.526171, 5.164327, 16.982692], [7.977437, 0.85327, 18.207372], [6.526171, 3.188183, 18.85959], [7.977437, 5.669962, 19.395938], [6.526171, -0.659623, 20.12996], [7.977437, 1.745143, 20.911504], [6.526171, 4.210205, 21.51801], [7.977437, 6.636723, 22.15543], [6.526171, 1.18628, 0.41057], [7.977437, 3.612797, 1.04799], [6.526171, 6.07786, 1.654497], [7.977437, 8.482626, 2.43604], [6.526171, 2.153041, 3.170062], [7.977437, 4.634819, 3.706411], [6.526171, 6.969732, 4.358628], [7.977437, 2.658675, 5.583309], [7.977437, 7.520952, 16.382705], [6.526171, 1.277627, 15.784224], [7.977437, 3.648886, 15.05628], [6.526171, 6.07953, 14.312937], [7.977437, -0.187838, 13.683051], [6.526171, 2.218915, 13.018023], [7.977437, 4.634779, 12.289835], [6.526171, 7.057175, 11.613167], [7.977437, 0.765828, 10.952833], [6.526171, 3.188224, 10.276165], [7.977437, 5.604088, 9.547977], [6.526171, 8.010841, 8.882949], [7.977437, 1.743473, 8.253064], [6.526171, 4.174116, 7.50972], [7.977437, 6.545376, 6.781776], [6.526171, 0.302051, 6.183296]]}, "relaxed_by_dft_angstrom": {"symbols": ["Ag", "Ag", "Ag", "Ag", "Ag", "Ag", "Ag", "Ag", "Ag", "Ag", "Ag", "Ag", "Ag", "Ag", "Ag", "Ag", "Ag", "Ag", "Ag", "Ag", "Ag", "Ag", "Ag", "Ag", "Ag", "Ag", "Ag", "Ag", "Ag", "Ag", "Ag", "Ag", "Ag", "Ag", "Ag", "Ag", "Ag", "Ag", "Ag", "Ag", "Ag", "Ag", "Ag", "Ag", "Ag", "Ag", "Ag", "Ag", "Ag", "Ag", "Ag", "Ag", "Ag", "Ag", "Ag", "Ag", "Ag", "Ag", "Ag", "Ag", "Ag", "Ag", "Ag", "Ag", "Ag", "Ag", "Ag", "Ag", "Ag", "Ag", "Ag", "Ag", "Ag", "Ag", "Ag", "Ag", "Ag", "Ag", "Ag", "Ag", "Ag", "Ag", "Ag", "Ag", "Ag", "Ag", "Ag", "Ag", "Ag", "Ag", "Ag", "Ag", "Ag", "Ag", "Ag", "Ag"], "cell": [[8.707596, 0.0, 0.0], [0.0, 8.707596, 0.0], [0.0, -0.87076, 22.539511]], "positions": [[0.721107, 5.164327, 16.982692], [2.172373, 0.85327, 18.207372], [0.721107, 3.188183, 18.85959], [2.172373, 5.669962, 19.395938], [0.721107, -0.659623, 20.12996], [2.172373, 1.745143, 20.911504], [0.721107, 4.210205, 21.51801], [2.172373, 6.636723, 22.15543], [0.721107, 1.18628, 0.41057], [2.172373, 3.612797, 1.04799], [0.721107, 6.07786, 1.654497], [2.172373, 8.482626, 2.43604], [0.721107, 2.153041, 3.170062], [2.172373, 4.634819, 3.706411], [0.721107, 6.969732, 4.358628], [2.172373, 2.658675, 5.583309], [2.172373, 7.520952, 16.382705], [0.721107, 1.277627, 15.784224], [2.172373, 3.648886, 15.05628], [0.721107, 6.07953, 14.312937], [2.172373, -0.187838, 13.683051], [0.721107, 2.218915, 13.018023], [2.172373, 4.634779, 12.289835], [0.721107, 7.057175, 11.613167], [2.172373, 0.765828, 10.952833], [0.721107, 3.188224, 10.276165], [2.172373, 5.604088, 9.547977], [0.721107, 8.010841, 8.882949], [2.172373, 1.743473, 8.253064], [0.721107, 4.174116, 7.50972], [2.172373, 6.545376, 6.781776], [0.721107, 0.302051, 6.183296], [3.623639, 5.164327, 16.982692], [5.074905, 0.85327, 18.207372], [3.623639, 3.188183, 18.85959], [5.074905, 5.669962, 19.395938], [3.623639, -0.659623, 20.12996], [5.074905, 1.745143, 20.911504], [3.623639, 4.210205, 21.51801], [5.074905, 6.636723, 22.15543], [3.623639, 1.18628, 0.41057], [5.074905, 3.612797, 1.04799], [3.623639, 6.07786, 1.654497], [5.074905, 8.482626, 2.43604], [3.623639, 2.153041, 3.170062], [5.074905, 4.634819, 3.706411], [3.623639, 6.969732, 4.358628], [5.074905, 2.658675, 5.583309], [5.074905, 7.520952, 16.382705], [3.623639, 1.277627, 15.784224], [5.074905, 3.648886, 15.05628], [3.623639, 6.07953, 14.312937], [5.074905, -0.187838, 13.683051], [3.623639, 2.218915, 13.018023], [5.074905, 4.634779, 12.289835], [3.623639, 7.057175, 11.613167], [5.074905, 0.765828, 10.952833], [3.623639, 3.188224, 10.276165], [5.074905, 5.604088, 9.547977], [3.623639, 8.010841, 8.882949], [5.074905, 1.743473, 8.253064], [3.623639, 4.174116, 7.50972], [5.074905, 6.545376, 6.781776], [3.623639, 0.302051, 6.183296], [6.526171, 5.164327, 16.982692], [7.977437, 0.85327, 18.207372], [6.526171, 3.188183, 18.85959], [7.977437, 5.669962, 19.395938], [6.526171, -0.659623, 20.12996], [7.977437, 1.745143, 20.911504], [6.526171, 4.210205, 21.51801], [7.977437, 6.636723, 22.15543], [6.526171, 1.18628, 0.41057], [7.977437, 3.612797, 1.04799], [6.526171, 6.07786, 1.654497], [7.977437, 8.482626, 2.43604], [6.526171, 2.153041, 3.170062], [7.977437, 4.634819, 3.706411], [6.526171, 6.969732, 4.358628], [7.977437, 2.658675, 5.583309], [7.977437, 7.520952, 16.382705], [6.526171, 1.277627, 15.784224], [7.977437, 3.648886, 15.05628], [6.526171, 6.07953, 14.312937], [7.977437, -0.187838, 13.683051], [6.526171, 2.218915, 13.018023], [7.977437, 4.634779, 12.289835], [6.526171, 7.057175, 11.613167], [7.977437, 0.765828, 10.952833], [6.526171, 3.188224, 10.276165], [7.977437, 5.604088, 9.547977], [6.526171, 8.010841, 8.882949], [7.977437, 1.743473, 8.253064], [6.526171, 4.174116, 7.50972], [7.977437, 6.545376, 6.781776], [6.526171, 0.302051, 6.183296]]}}, {"cell": "Σ9(221) tilt boundary with one Ni", "site": "in place of one Ag, 0.1 Å from site 1, with like sites only 2.90 Å apart, 10 neighbours at 2.59–2.88 Å and the next at 3.98", "energy_from_the_grain_eV": -0.088, "k_mesh": [4, 4, 2], "energy_eV": -728214.479752413, "stress_GPa": [[1.2665, -0.0, -0.0], [-0.0, 0.2627, -0.136], [-0.0, -0.136, 0.5398]], "total_site_moment_bohr_magnetons": 0.0, "start_made_by": "relaxation in the learned potential PET-OMat", "start_angstrom": {"symbols": ["Ag", "Ag", "Ag", "Ag", "Ag", "Ag", "Ag", "Ag", "Ag", "Ag", "Ag", "Ag", "Ag", "Ag", "Ag", "Ni", "Ag", "Ag", "Ag", "Ag", "Ag", "Ag", "Ag", "Ag", "Ag", "Ag", "Ag", "Ag", "Ag", "Ag", "Ag", "Ag", "Ag", "Ag", "Ag", "Ag", "Ag", "Ag", "Ag", "Ag", "Ag", "Ag", "Ag", "Ag", "Ag", "Ag", "Ag", "Ag", "Ag", "Ag", "Ag", "Ag", "Ag", "Ag", "Ag", "Ag", "Ag", "Ag", "Ag", "Ag", "Ag", "Ag", "Ag", "Ag", "Ag", "Ag", "Ag", "Ag", "Ag", "Ag", "Ag", "Ag", "Ag", "Ag", "Ag", "Ag", "Ag", "Ag", "Ag", "Ag", "Ag", "Ag", "Ag", "Ag", "Ag", "Ag", "Ag", "Ag", "Ag", "Ag", "Ag", "Ag", "Ag", "Ag", "Ag", "Ag"], "cell": [[8.707596, 0.0, 0.0], [0.0, 8.707596, 0.0], [0.0, -0.87076, 22.539511]], "positions": [[0.724561, 5.164571, 16.994204], [2.173317, 0.848681, 18.222646], [0.723267, 3.182583, 18.887777], [2.173317, 5.651944, 19.429243], [0.72399, -0.669538, 20.152981], [2.173317, 1.733005, 20.956692], [0.726548, 4.180087, 21.565413], [2.173317, 6.62285, 22.186959], [0.722916, 1.178764, 0.454497], [2.173317, 3.581538, 1.164799], [0.737136, 6.042213, 1.693522], [2.173317, 8.4563, 2.45552], [0.75932, 2.092186, 3.312562], [2.173317, 4.548427, 3.922393], [0.722252, 6.943291, 4.368214], [2.173317, 2.618752, 5.648844], [2.173317, 7.527383, 16.373328], [0.723442, 1.286782, 15.783412], [2.173317, 3.663072, 15.042628], [0.723222, 6.090218, 14.302419], [2.173317, -0.170357, 13.665692], [0.723113, 2.240373, 12.999558], [2.173317, 4.657353, 12.260174], [0.723148, 7.082849, 11.589311], [2.173317, 0.800913, 10.919484], [0.726177, 3.21801, 10.233628], [2.173317, 5.636488, 9.510461], [0.723739, 8.060039, 8.850537], [2.173317, 1.783688, 8.180376], [0.76195, 4.197841, 7.414544], [2.173317, 6.612087, 6.777242], [0.754255, 0.379611, 6.084642], [3.622073, 5.164571, 16.994204], [5.073252, 0.844119, 18.215679], [3.623367, 3.182583, 18.887777], [5.073257, 5.651912, 19.420058], [3.622644, -0.669538, 20.152981], [5.076796, 1.725331, 20.930548], [3.620086, 4.180087, 21.565413], [5.071141, 6.617085, 22.178573], [3.623718, 1.178764, 0.454497], [5.072731, 3.573462, 1.083997], [3.609498, 6.042213, 1.693522], [5.073764, 8.465747, 2.455228], [3.587314, 2.092186, 3.312562], [5.074545, 4.621491, 3.703549], [3.624382, 6.943291, 4.368214], [5.048861, 2.697639, 5.602275], [5.074587, 7.524249, 16.370899], [3.623192, 1.286782, 15.783412], [5.074629, 3.662602, 15.049433], [3.623412, 6.090218, 14.302419], [5.075393, -0.171677, 13.671263], [3.623521, 2.240373, 12.999558], [5.072824, 4.654425, 12.267892], [3.623486, 7.082849, 11.589311], [5.074642, 0.793005, 10.939621], [3.620457, 3.21801, 10.233628], [5.06501, 5.626551, 9.516049], [3.622895, 8.060039, 8.850537], [5.075051, 1.769619, 8.236649], [3.584684, 4.197841, 7.414544], [5.070635, 6.60051, 6.787021], [3.592379, 0.379611, 6.084642], [6.527115, 5.168865, 16.99263], [7.980978, 0.844119, 18.215679], [6.527115, 3.179464, 18.870427], [7.980973, 5.651912, 19.420058], [6.527115, -0.676884, 20.143214], [7.977434, 1.725331, 20.930548], [6.527115, 4.184801, 21.540021], [7.983089, 6.617085, 22.178573], [6.527115, 1.162641, 0.431591], [7.981499, 3.573462, 1.083997], [6.527115, 6.055562, 1.665804], [7.980466, 8.465747, 2.455228], [6.527115, 2.125529, 3.211198], [7.979685, 4.621491, 3.703549], [6.527115, 6.953655, 4.368942], [8.005369, 2.697639, 5.602275], [7.979643, 7.524249, 16.370899], [6.527115, 1.287079, 15.786979], [7.979601, 3.662602, 15.049433], [6.527115, 6.087462, 14.303641], [7.978837, -0.171677, 13.671263], [6.527115, 2.239304, 13.009892], [7.981406, 4.654425, 12.267892], [6.527115, 7.07473, 11.595883], [7.979588, 0.793005, 10.939621], [6.527115, 3.21593, 10.257925], [7.98922, 5.626551, 9.516049], [6.527115, 8.043342, 8.870669], [7.979179, 1.769619, 8.236649], [6.527115, 4.212176, 7.492025], [7.983595, 6.60051, 6.787021], [6.527115, 0.340507, 6.147553]]}, "relaxed_by_dft_angstrom": {"symbols": ["Ag", "Ag", "Ag", "Ag", "Ag", "Ag", "Ag", "Ag", "Ag", "Ag", "Ag", "Ag", "Ag", "Ag", "Ag", "Ni", "Ag", "Ag", "Ag", "Ag", "Ag", "Ag", "Ag", "Ag", "Ag", "Ag", "Ag", "Ag", "Ag", "Ag", "Ag", "Ag", "Ag", "Ag", "Ag", "Ag", "Ag", "Ag", "Ag", "Ag", "Ag", "Ag", "Ag", "Ag", "Ag", "Ag", "Ag", "Ag", "Ag", "Ag", "Ag", "Ag", "Ag", "Ag", "Ag", "Ag", "Ag", "Ag", "Ag", "Ag", "Ag", "Ag", "Ag", "Ag", "Ag", "Ag", "Ag", "Ag", "Ag", "Ag", "Ag", "Ag", "Ag", "Ag", "Ag", "Ag", "Ag", "Ag", "Ag", "Ag", "Ag", "Ag", "Ag", "Ag", "Ag", "Ag", "Ag", "Ag", "Ag", "Ag", "Ag", "Ag", "Ag", "Ag", "Ag", "Ag"], "cell": [[8.707596, 0.0, 0.0], [0.0, 8.707596, 0.0], [0.0, -0.87076, 22.539511]], "positions": [[0.724561, 5.164571, 16.994204], [2.173317, 0.848681, 18.222646], [0.723267, 3.182583, 18.887777], [2.173317, 5.651944, 19.429243], [0.72399, -0.669538, 20.152981], [2.173317, 1.733005, 20.956692], [0.726548, 4.180087, 21.565413], [2.173317, 6.62285, 22.186959], [0.722916, 1.178764, 0.454497], [2.173317, 3.581538, 1.164799], [0.737136, 6.042213, 1.693522], [2.173317, 8.4563, 2.45552], [0.75932, 2.092186, 3.312562], [2.173317, 4.548427, 3.922393], [0.722252, 6.943291, 4.368214], [2.173317, 2.618752, 5.648844], [2.173317, 7.527383, 16.373328], [0.723442, 1.286782, 15.783412], [2.173317, 3.663072, 15.042628], [0.723222, 6.090218, 14.302419], [2.173317, -0.170357, 13.665692], [0.723113, 2.240373, 12.999558], [2.173317, 4.657353, 12.260174], [0.723148, 7.082849, 11.589311], [2.173317, 0.800913, 10.919484], [0.726177, 3.21801, 10.233628], [2.173317, 5.636488, 9.510461], [0.723739, 8.060039, 8.850537], [2.173317, 1.783688, 8.180376], [0.76195, 4.197841, 7.414544], [2.173317, 6.612087, 6.777242], [0.754255, 0.379611, 6.084642], [3.622073, 5.164571, 16.994204], [5.073252, 0.844119, 18.215679], [3.623367, 3.182583, 18.887777], [5.073257, 5.651912, 19.420058], [3.622644, -0.669538, 20.152981], [5.076796, 1.725331, 20.930548], [3.620086, 4.180087, 21.565413], [5.071141, 6.617085, 22.178573], [3.623718, 1.178764, 0.454497], [5.072731, 3.573462, 1.083997], [3.609498, 6.042213, 1.693522], [5.073764, 8.465747, 2.455228], [3.587314, 2.092186, 3.312562], [5.074545, 4.621491, 3.703549], [3.624382, 6.943291, 4.368214], [5.048861, 2.697639, 5.602275], [5.074587, 7.524249, 16.370899], [3.623192, 1.286782, 15.783412], [5.074629, 3.662602, 15.049433], [3.623412, 6.090218, 14.302419], [5.075393, -0.171677, 13.671263], [3.623521, 2.240373, 12.999558], [5.072824, 4.654425, 12.267892], [3.623486, 7.082849, 11.589311], [5.074642, 0.793005, 10.939621], [3.620457, 3.21801, 10.233628], [5.06501, 5.626551, 9.516049], [3.622895, 8.060039, 8.850537], [5.075051, 1.769619, 8.236649], [3.584684, 4.197841, 7.414544], [5.070635, 6.60051, 6.787021], [3.592379, 0.379611, 6.084642], [6.527115, 5.168865, 16.99263], [7.980978, 0.844119, 18.215679], [6.527115, 3.179464, 18.870427], [7.980973, 5.651912, 19.420058], [6.527115, -0.676884, 20.143214], [7.977434, 1.725331, 20.930548], [6.527115, 4.184801, 21.540021], [7.983089, 6.617085, 22.178573], [6.527115, 1.162641, 0.431591], [7.981499, 3.573462, 1.083997], [6.527115, 6.055562, 1.665804], [7.980466, 8.465747, 2.455228], [6.527115, 2.125529, 3.211198], [7.979685, 4.621491, 3.703549], [6.527115, 6.953655, 4.368942], [8.005369, 2.697639, 5.602275], [7.979643, 7.524249, 16.370899], [6.527115, 1.287079, 15.786979], [7.979601, 3.662602, 15.049433], [6.527115, 6.087462, 14.303641], [7.978837, -0.171677, 13.671263], [6.527115, 2.239304, 13.009892], [7.981406, 4.654425, 12.267892], [6.527115, 7.07473, 11.595883], [7.979588, 0.793005, 10.939621], [6.527115, 3.21593, 10.257925], [7.98922, 5.626551, 9.516049], [6.527115, 8.043342, 8.870669], [7.979179, 1.769619, 8.236649], [6.527115, 4.212176, 7.492025], [7.983595, 6.60051, 6.787021], [6.527115, 0.340507, 6.147553]]}}, {"cell": "Σ9(221) tilt boundary with one Ni", "site": "in place of one Ag, 0.0 Å from site 8, with like sites only 2.90 Å apart, 12 neighbours at 2.75–2.87 Å and the next at 4.05", "energy_from_the_grain_eV": -0.04, "k_mesh": [4, 4, 2], "energy_eV": -728214.4480513085, "stress_GPa": [[1.2537, -0.0, -0.0], [-0.0, 0.2779, 0.03], [-0.0, 0.03, 0.239]], "total_site_moment_bohr_magnetons": 0.0, "start_made_by": "relaxation in the learned potential PET-OMat", "start_angstrom": {"symbols": ["Ag", "Ag", "Ag", "Ag", "Ag", "Ag", "Ag", "Ag", "Ag", "Ag", "Ag", "Ag", "Ag", "Ag", "Ag", "Ag", "Ag", "Ag", "Ag", "Ag", "Ag", "Ag", "Ag", "Ag", "Ag", "Ag", "Ag", "Ag", "Ag", "Ag", "Ag", "Ag", "Ag", "Ag", "Ag", "Ag", "Ag", "Ag", "Ag", "Ag", "Ag", "Ag", "Ag", "Ag", "Ag", "Ag", "Ag", "Ag", "Ag", "Ag", "Ag", "Ag", "Ag", "Ag", "Ag", "Ag", "Ag", "Ag", "Ag", "Ag", "Ag", "Ag", "Ag", "Ag", "Ag", "Ag", "Ag", "Ag", "Ag", "Ag", "Ag", "Ag", "Ag", "Ag", "Ag", "Ag", "Ag", "Ag", "Ag", "Ag", "Ag", "Ag", "Ag", "Ag", "Ag", "Ag", "Ag", "Ag", "Ag", "Ag", "Ag", "Ag", "Ni", "Ag", "Ag", "Ag"], "cell": [[8.707596, 0.0, 0.0], [0.0, 8.707596, 0.0], [0.0, -0.87076, 22.539511]], "positions": [[0.7207, 5.162938, 16.976938], [2.17197, 0.862755, 18.206475], [0.721237, 3.19909, 18.871144], [2.172665, 5.681177, 19.396735], [0.721631, -0.646959, 20.138033], [2.173114, 1.758323, 20.919178], [0.721746, 4.224398, 21.533309], [2.172258, 6.648967, 22.166852], [0.721987, 1.207214, 0.420164], [2.17267, 3.63241, 1.064257], [0.719487, 6.091018, 1.681814], [2.173325, 8.504021, 2.443916], [0.714486, 2.1739, 3.188027], [2.170586, 4.654387, 3.738332], [0.723405, 7.013613, 4.377472], [2.174388, 2.638719, 5.585663], [2.173736, 7.5213, 16.381232], [0.721019, 1.27771, 15.774996], [2.171708, 3.648958, 15.043564], [0.721659, 6.079207, 14.301195], [2.173101, -0.189742, 13.681135], [0.719795, 2.21849, 12.998215], [2.166055, 4.625198, 12.264679], [0.72095, 7.062653, 11.604528], [2.178465, 0.763733, 10.957621], [0.693987, 3.158294, 10.230885], [2.163989, 5.603632, 9.537183], [0.696299, 8.046078, 8.886867], [2.132624, 1.732984, 8.261147], [0.700766, 4.113974, 7.537702], [2.164484, 6.523006, 6.792135], [0.691479, 0.305812, 6.263704], [3.624583, 5.161241, 16.978234], [5.077196, 0.862755, 18.206475], [3.624583, 3.197647, 18.870056], [5.076501, 5.681177, 19.396735], [3.624583, -0.648067, 20.135965], [5.076052, 1.758323, 20.919178], [3.624583, 4.22491, 21.529138], [5.076908, 6.648967, 22.166852], [3.624583, 1.204058, 0.416241], [5.076496, 3.63241, 1.064257], [3.624583, 6.092556, 1.673075], [5.075841, 8.504021, 2.443916], [3.624583, 2.176029, 3.17397], [5.078581, 4.654387, 3.738332], [3.624583, 6.993789, 4.373029], [5.074778, 2.638719, 5.585663], [5.07543, 7.5213, 16.381232], [3.624583, 1.27842, 15.781166], [5.077458, 3.648958, 15.043564], [3.624583, 6.072796, 14.302607], [5.076066, -0.189742, 13.681135], [3.624583, 2.220409, 13.011425], [5.083111, 4.625198, 12.264679], [3.624583, 7.048219, 11.608051], [5.070701, 0.763733, 10.957621], [3.624583, 3.181716, 10.260315], [5.085177, 5.603632, 9.537183], [3.624583, 8.009102, 8.890164], [5.116542, 1.732984, 8.261147], [3.624583, 4.152362, 7.511443], [5.084683, 6.523006, 6.792135], [3.624583, 0.294579, 6.218995], [6.528466, 5.162938, 16.976938], [7.978381, 0.862128, 18.205592], [6.527929, 3.19909, 18.871144], [7.978381, 5.681675, 19.397836], [6.527535, -0.646959, 20.138033], [7.978381, 1.759503, 20.922371], [6.52742, 4.224398, 21.533309], [7.978381, 6.649134, 22.167503], [6.527179, 1.207214, 0.420164], [7.978381, 3.635701, 1.075374], [6.52968, 6.091018, 1.681814], [7.978381, 8.502054, 2.438915], [6.53468, 2.1739, 3.188027], [7.978381, 4.644939, 3.775252], [6.525761, 7.013613, 4.377472], [7.978381, 2.620903, 5.647409], [7.978381, 7.52456, 16.37362], [6.528147, 1.27771, 15.774996], [7.978381, 3.650322, 15.039399], [6.527507, 6.079207, 14.301195], [7.978381, -0.182255, 13.66146], [6.529371, 2.21849, 12.998215], [7.978381, 4.63219, 12.267197], [6.528217, 7.062653, 11.604528], [7.978381, 0.785038, 10.896676], [6.555179, 3.158294, 10.230885], [7.978381, 5.613934, 9.543496], [6.552867, 8.046078, 8.886867], [7.978381, 1.74471, 8.25767], [6.5484, 4.113974, 7.537702], [7.978381, 6.499353, 6.782956], [6.557687, 0.305812, 6.263704]]}, "relaxed_by_dft_angstrom": {"symbols": ["Ag", "Ag", "Ag", "Ag", "Ag", "Ag", "Ag", "Ag", "Ag", "Ag", "Ag", "Ag", "Ag", "Ag", "Ag", "Ag", "Ag", "Ag", "Ag", "Ag", "Ag", "Ag", "Ag", "Ag", "Ag", "Ag", "Ag", "Ag", "Ag", "Ag", "Ag", "Ag", "Ag", "Ag", "Ag", "Ag", "Ag", "Ag", "Ag", "Ag", "Ag", "Ag", "Ag", "Ag", "Ag", "Ag", "Ag", "Ag", "Ag", "Ag", "Ag", "Ag", "Ag", "Ag", "Ag", "Ag", "Ag", "Ag", "Ag", "Ag", "Ag", "Ag", "Ag", "Ag", "Ag", "Ag", "Ag", "Ag", "Ag", "Ag", "Ag", "Ag", "Ag", "Ag", "Ag", "Ag", "Ag", "Ag", "Ag", "Ag", "Ag", "Ag", "Ag", "Ag", "Ag", "Ag", "Ag", "Ag", "Ag", "Ag", "Ag", "Ag", "Ni", "Ag", "Ag", "Ag"], "cell": [[8.707596, 0.0, 0.0], [0.0, 8.707596, 0.0], [0.0, -0.87076, 22.539511]], "positions": [[0.7207, 5.162938, 16.976938], [2.17197, 0.862755, 18.206475], [0.721237, 3.19909, 18.871144], [2.172665, 5.681177, 19.396735], [0.721631, -0.646959, 20.138033], [2.173114, 1.758323, 20.919178], [0.721746, 4.224398, 21.533309], [2.172258, 6.648967, 22.166852], [0.721987, 1.207214, 0.420164], [2.17267, 3.63241, 1.064257], [0.719487, 6.091018, 1.681814], [2.173325, 8.504021, 2.443916], [0.714486, 2.1739, 3.188027], [2.170586, 4.654387, 3.738332], [0.723405, 7.013613, 4.377472], [2.174388, 2.638719, 5.585663], [2.173736, 7.5213, 16.381232], [0.721019, 1.27771, 15.774996], [2.171708, 3.648958, 15.043564], [0.721659, 6.079207, 14.301195], [2.173101, -0.189742, 13.681135], [0.719795, 2.21849, 12.998215], [2.166055, 4.625198, 12.264679], [0.72095, 7.062653, 11.604528], [2.178465, 0.763733, 10.957621], [0.693987, 3.158294, 10.230885], [2.163989, 5.603632, 9.537183], [0.696299, 8.046078, 8.886867], [2.132624, 1.732984, 8.261147], [0.700766, 4.113974, 7.537702], [2.164484, 6.523006, 6.792135], [0.691479, 0.305812, 6.263704], [3.624583, 5.161241, 16.978234], [5.077196, 0.862755, 18.206475], [3.624583, 3.197647, 18.870056], [5.076501, 5.681177, 19.396735], [3.624583, -0.648067, 20.135965], [5.076052, 1.758323, 20.919178], [3.624583, 4.22491, 21.529138], [5.076908, 6.648967, 22.166852], [3.624583, 1.204058, 0.416241], [5.076496, 3.63241, 1.064257], [3.624583, 6.092556, 1.673075], [5.075841, 8.504021, 2.443916], [3.624583, 2.176029, 3.17397], [5.078581, 4.654387, 3.738332], [3.624583, 6.993789, 4.373029], [5.074778, 2.638719, 5.585663], [5.07543, 7.5213, 16.381232], [3.624583, 1.27842, 15.781166], [5.077458, 3.648958, 15.043564], [3.624583, 6.072796, 14.302607], [5.076066, -0.189742, 13.681135], [3.624583, 2.220409, 13.011425], [5.083111, 4.625198, 12.264679], [3.624583, 7.048219, 11.608051], [5.070701, 0.763733, 10.957621], [3.624583, 3.181716, 10.260315], [5.085177, 5.603632, 9.537183], [3.624583, 8.009102, 8.890164], [5.116542, 1.732984, 8.261147], [3.624583, 4.152362, 7.511443], [5.084683, 6.523006, 6.792135], [3.624583, 0.294579, 6.218995], [6.528466, 5.162938, 16.976938], [7.978381, 0.862128, 18.205592], [6.527929, 3.19909, 18.871144], [7.978381, 5.681675, 19.397836], [6.527535, -0.646959, 20.138033], [7.978381, 1.759503, 20.922371], [6.52742, 4.224398, 21.533309], [7.978381, 6.649134, 22.167503], [6.527179, 1.207214, 0.420164], [7.978381, 3.635701, 1.075374], [6.52968, 6.091018, 1.681814], [7.978381, 8.502054, 2.438915], [6.53468, 2.1739, 3.188027], [7.978381, 4.644939, 3.775252], [6.525761, 7.013613, 4.377472], [7.978381, 2.620903, 5.647409], [7.978381, 7.52456, 16.37362], [6.528147, 1.27771, 15.774996], [7.978381, 3.650322, 15.039399], [6.527507, 6.079207, 14.301195], [7.978381, -0.182255, 13.66146], [6.529371, 2.21849, 12.998215], [7.978381, 4.63219, 12.267197], [6.528217, 7.062653, 11.604528], [7.978381, 0.785038, 10.896676], [6.555179, 3.158294, 10.230885], [7.978381, 5.613934, 9.543496], [6.552867, 8.046078, 8.886867], [7.978381, 1.74471, 8.25767], [6.5484, 4.113974, 7.537702], [7.978381, 6.499353, 6.782956], [6.557687, 0.305812, 6.263704]]}}, {"cell": "Σ9(221) tilt boundary with one Ni", "site": "in place of one Ag, 0.2 Å from site 2, with like sites only 2.90 Å apart, 10 neighbours at 2.62–2.85 Å and the next at 3.87", "energy_from_the_grain_eV": 0.017, "k_mesh": [4, 4, 2], "energy_eV": -728214.390923141, "stress_GPa": [[1.2399, -0.0, -0.0], [-0.0, 0.3852, -0.1922], [-0.0, -0.1922, 0.2516]], "total_site_moment_bohr_magnetons": 0.0, "start_made_by": "relaxation in the learned potential PET-OMat", "start_angstrom": {"symbols": ["Ag", "Ag", "Ag", "Ag", "Ag", "Ag", "Ag", "Ag", "Ag", "Ag", "Ag", "Ag", "Ag", "Ag", "Ag", "Ag", "Ag", "Ag", "Ag", "Ag", "Ag", "Ag", "Ag", "Ag", "Ag", "Ag", "Ag", "Ag", "Ag", "Ag", "Ag", "Ag", "Ag", "Ag", "Ag", "Ag", "Ag", "Ag", "Ag", "Ag", "Ag", "Ag", "Ag", "Ag", "Ag", "Ag", "Ag", "Ag", "Ag", "Ag", "Ag", "Ag", "Ag", "Ag", "Ag", "Ag", "Ag", "Ag", "Ag", "Ag", "Ag", "Ag", "Ag", "Ag", "Ag", "Ag", "Ni", "Ag", "Ag", "Ag", "Ag", "Ag", "Ag", "Ag", "Ag", "Ag", "Ag", "Ag", "Ag", "Ag", "Ag", "Ag", "Ag", "Ag", "Ag", "Ag", "Ag", "Ag", "Ag", "Ag", "Ag", "Ag", "Ag", "Ag", "Ag", "Ag"], "cell": [[8.707596, 0.0, 0.0], [0.0, 8.707596, 0.0], [0.0, -0.87076, 22.539511]], "positions": [[0.725312, 5.132428, 16.97319], [2.173317, 0.964824, 18.181643], [0.669248, 3.248738, 18.909089], [2.173317, 5.704589, 19.378702], [0.706621, -0.615415, 20.0418], [2.173317, 1.77475, 20.900689], [0.727736, 4.24945, 21.534948], [2.173317, 6.692712, 22.110353], [0.717568, 1.221801, 0.375397], [2.173317, 3.639277, 1.048316], [0.72224, 6.116365, 1.643997], [2.173317, 8.518383, 2.405285], [0.721754, 2.179894, 3.15974], [2.173317, 4.664202, 3.710184], [0.721823, 7.009462, 4.343332], [2.173317, 2.666091, 5.579772], [2.173317, 7.509978, 16.460233], [0.716929, 1.217644, 15.765573], [2.173317, 3.604947, 15.056539], [0.719454, 6.067679, 14.350916], [2.173317, -0.227313, 13.696238], [0.719667, 2.17935, 13.015787], [2.173317, 4.614506, 12.314366], [0.722004, 7.030563, 11.630194], [2.173317, 0.73984, 10.954924], [0.720133, 3.174731, 10.29454], [2.173317, 5.588883, 9.558497], [0.722238, 7.992751, 8.887292], [2.173317, 1.740938, 8.263062], [0.720956, 4.169237, 7.519805], [2.173317, 6.538205, 6.769539], [0.722041, 0.308419, 6.199569], [3.621322, 5.132428, 16.97319], [5.125745, 1.035507, 18.177018], [3.677387, 3.248738, 18.909089], [5.098412, 5.659413, 19.390351], [3.640013, -0.615415, 20.0418], [5.095127, 1.788427, 20.894707], [3.618898, 4.24945, 21.534948], [5.076916, 6.68005, 22.113018], [3.629066, 1.221801, 0.375397], [5.07588, 3.64149, 1.046452], [3.624394, 6.116365, 1.643997], [5.076031, 8.514406, 2.404657], [3.62488, 2.179894, 3.15974], [5.076311, 4.662881, 3.707917], [3.624811, 7.009462, 4.343332], [5.077017, 2.665238, 5.580258], [5.098106, 7.482506, 16.540404], [3.629706, 1.217644, 15.765573], [5.069427, 3.598705, 15.056252], [3.627181, 6.067679, 14.350916], [5.077956, -0.245534, 13.716438], [3.626968, 2.17935, 13.015787], [5.08012, 4.618363, 12.326486], [3.624631, 7.030563, 11.630194], [5.076237, 0.732362, 10.960418], [3.626502, 3.174731, 10.29454], [5.077173, 5.58957, 9.565411], [3.624397, 7.992751, 8.887292], [5.076186, 1.73849, 8.264735], [3.625678, 4.169237, 7.519805], [5.076514, 6.538692, 6.772229], [3.624593, 0.308419, 6.199569], [6.527115, 4.933622, 17.070788], [7.928485, 1.035507, 18.177018], [6.527115, 3.222361, 19.053199], [7.955819, 5.659413, 19.390351], [6.527115, -0.626325, 20.046894], [7.959103, 1.788427, 20.894707], [6.527115, 4.231753, 21.498822], [7.977314, 6.68005, 22.113018], [6.527115, 1.21534, 0.37991], [7.978351, 3.64149, 1.046452], [6.527115, 6.108988, 1.631529], [7.978199, 8.514406, 2.404657], [6.527115, 2.178679, 3.158419], [7.977919, 4.662881, 3.707917], [6.527115, 7.008223, 4.340372], [7.977213, 2.665238, 5.580258], [7.956124, 7.482506, 16.540404], [6.527115, 1.21825, 15.741498], [7.984803, 3.598705, 15.056252], [6.527115, 6.045544, 14.423756], [7.976274, -0.245534, 13.716438], [6.527115, 2.175928, 13.013467], [7.97411, 4.618363, 12.326486], [6.527115, 7.024735, 11.651903], [7.977994, 0.732362, 10.960418], [6.527115, 3.172849, 10.297075], [7.977058, 5.58957, 9.565411], [6.527115, 7.990789, 8.892765], [7.978044, 1.73849, 8.264735], [6.527115, 4.168719, 7.523212], [7.977716, 6.538692, 6.772229], [6.527115, 0.306594, 6.201003]]}, "relaxed_by_dft_angstrom": {"symbols": ["Ag", "Ag", "Ag", "Ag", "Ag", "Ag", "Ag", "Ag", "Ag", "Ag", "Ag", "Ag", "Ag", "Ag", "Ag", "Ag", "Ag", "Ag", "Ag", "Ag", "Ag", "Ag", "Ag", "Ag", "Ag", "Ag", "Ag", "Ag", "Ag", "Ag", "Ag", "Ag", "Ag", "Ag", "Ag", "Ag", "Ag", "Ag", "Ag", "Ag", "Ag", "Ag", "Ag", "Ag", "Ag", "Ag", "Ag", "Ag", "Ag", "Ag", "Ag", "Ag", "Ag", "Ag", "Ag", "Ag", "Ag", "Ag", "Ag", "Ag", "Ag", "Ag", "Ag", "Ag", "Ag", "Ag", "Ni", "Ag", "Ag", "Ag", "Ag", "Ag", "Ag", "Ag", "Ag", "Ag", "Ag", "Ag", "Ag", "Ag", "Ag", "Ag", "Ag", "Ag", "Ag", "Ag", "Ag", "Ag", "Ag", "Ag", "Ag", "Ag", "Ag", "Ag", "Ag", "Ag"], "cell": [[8.707596, 0.0, 0.0], [0.0, 8.707596, 0.0], [0.0, -0.87076, 22.539511]], "positions": [[0.725312, 5.132428, 16.97319], [2.173317, 0.964824, 18.181643], [0.669248, 3.248738, 18.909089], [2.173317, 5.704589, 19.378702], [0.706621, -0.615415, 20.0418], [2.173317, 1.77475, 20.900689], [0.727736, 4.24945, 21.534948], [2.173317, 6.692712, 22.110353], [0.717568, 1.221801, 0.375397], [2.173317, 3.639277, 1.048316], [0.72224, 6.116365, 1.643997], [2.173317, 8.518383, 2.405285], [0.721754, 2.179894, 3.15974], [2.173317, 4.664202, 3.710184], [0.721823, 7.009462, 4.343332], [2.173317, 2.666091, 5.579772], [2.173317, 7.509978, 16.460233], [0.716929, 1.217644, 15.765573], [2.173317, 3.604947, 15.056539], [0.719454, 6.067679, 14.350916], [2.173317, -0.227313, 13.696238], [0.719667, 2.17935, 13.015787], [2.173317, 4.614506, 12.314366], [0.722004, 7.030563, 11.630194], [2.173317, 0.73984, 10.954924], [0.720133, 3.174731, 10.29454], [2.173317, 5.588883, 9.558497], [0.722238, 7.992751, 8.887292], [2.173317, 1.740938, 8.263062], [0.720956, 4.169237, 7.519805], [2.173317, 6.538205, 6.769539], [0.722041, 0.308419, 6.199569], [3.621322, 5.132428, 16.97319], [5.125745, 1.035507, 18.177018], [3.677387, 3.248738, 18.909089], [5.098412, 5.659413, 19.390351], [3.640013, -0.615415, 20.0418], [5.095127, 1.788427, 20.894707], [3.618898, 4.24945, 21.534948], [5.076916, 6.68005, 22.113018], [3.629066, 1.221801, 0.375397], [5.07588, 3.64149, 1.046452], [3.624394, 6.116365, 1.643997], [5.076031, 8.514406, 2.404657], [3.62488, 2.179894, 3.15974], [5.076311, 4.662881, 3.707917], [3.624811, 7.009462, 4.343332], [5.077017, 2.665238, 5.580258], [5.098106, 7.482506, 16.540404], [3.629706, 1.217644, 15.765573], [5.069427, 3.598705, 15.056252], [3.627181, 6.067679, 14.350916], [5.077956, -0.245534, 13.716438], [3.626968, 2.17935, 13.015787], [5.08012, 4.618363, 12.326486], [3.624631, 7.030563, 11.630194], [5.076237, 0.732362, 10.960418], [3.626502, 3.174731, 10.29454], [5.077173, 5.58957, 9.565411], [3.624397, 7.992751, 8.887292], [5.076186, 1.73849, 8.264735], [3.625678, 4.169237, 7.519805], [5.076514, 6.538692, 6.772229], [3.624593, 0.308419, 6.199569], [6.527115, 4.933622, 17.070788], [7.928485, 1.035507, 18.177018], [6.527115, 3.222361, 19.053199], [7.955819, 5.659413, 19.390351], [6.527115, -0.626325, 20.046894], [7.959103, 1.788427, 20.894707], [6.527115, 4.231753, 21.498822], [7.977314, 6.68005, 22.113018], [6.527115, 1.21534, 0.37991], [7.978351, 3.64149, 1.046452], [6.527115, 6.108988, 1.631529], [7.978199, 8.514406, 2.404657], [6.527115, 2.178679, 3.158419], [7.977919, 4.662881, 3.707917], [6.527115, 7.008223, 4.340372], [7.977213, 2.665238, 5.580258], [7.956124, 7.482506, 16.540404], [6.527115, 1.21825, 15.741498], [7.984803, 3.598705, 15.056252], [6.527115, 6.045544, 14.423756], [7.976274, -0.245534, 13.716438], [6.527115, 2.175928, 13.013467], [7.97411, 4.618363, 12.326486], [6.527115, 7.024735, 11.651903], [7.977994, 0.732362, 10.960418], [6.527115, 3.172849, 10.297075], [7.977058, 5.58957, 9.565411], [6.527115, 7.990789, 8.892765], [7.978044, 1.73849, 8.264735], [6.527115, 4.168719, 7.523212], [7.977716, 6.538692, 6.772229], [6.527115, 0.306594, 6.201003]]}}, {"cell": "Σ9(221) tilt boundary with one Ni", "site": "interstitial, with like sites only 2.89 Å apart, 8 neighbours at 2.44–2.62 Å and the next at 3.57", "energy_from_the_grain_eV": 0.1, "k_mesh": [4, 4, 2], "energy_eV": -735818.2189358326, "stress_GPa": [[0.5353, -0.0, -0.0], [-0.0, -0.6621, -0.0135], [-0.0, -0.0135, -1.0377]], "total_site_moment_bohr_magnetons": 0.0, "start_made_by": "relaxation in the learned potential PET-OMat", "start_angstrom": {"symbols": ["Ag", "Ag", "Ag", "Ag", "Ag", "Ag", "Ag", "Ag", "Ag", "Ag", "Ag", "Ag", "Ag", "Ag", "Ag", "Ag", "Ag", "Ag", "Ag", "Ag", "Ag", "Ag", "Ag", "Ag", "Ag", "Ag", "Ag", "Ag", "Ag", "Ag", "Ag", "Ag", "Ag", "Ag", "Ag", "Ag", "Ag", "Ag", "Ag", "Ag", "Ag", "Ag", "Ag", "Ag", "Ag", "Ag", "Ag", "Ag", "Ag", "Ag", "Ag", "Ag", "Ag", "Ag", "Ag", "Ag", "Ag", "Ag", "Ag", "Ag", "Ag", "Ag", "Ag", "Ag", "Ag", "Ag", "Ag", "Ag", "Ag", "Ag", "Ag", "Ag", "Ag", "Ag", "Ag", "Ag", "Ag", "Ag", "Ag", "Ag", "Ag", "Ag", "Ag", "Ag", "Ag", "Ag", "Ag", "Ag", "Ag", "Ag", "Ag", "Ag", "Ag", "Ag", "Ag", "Ag", "Ni"], "cell": [[8.707596, 0.0, 0.0], [0.0, 8.707596, 0.0], [0.0, -0.87076, 22.539511]], "positions": [[0.731296, 5.141565, 16.975567], [2.159945, 0.871438, 18.215054], [0.791142, 3.216977, 19.028104], [2.18327, 5.701742, 19.402045], [0.731481, -0.668107, 20.17845], [2.185179, 1.73012, 20.968608], [0.725054, 4.233533, 21.597215], [2.181687, 6.644451, 22.181795], [0.723011, 1.186934, 0.450606], [2.17702, 3.6168, 1.083512], [0.722573, 6.09234, 1.69306], [2.17402, 8.486562, 2.466782], [0.723811, 2.155991, 3.194592], [2.173056, 4.638928, 3.730036], [0.724834, 6.971833, 4.375178], [2.177313, 2.663133, 5.594687], [2.176723, 7.504994, 16.410729], [0.720967, 1.239172, 15.733199], [2.157203, 3.624966, 15.048925], [0.740906, 6.121089, 14.29088], [2.183896, -0.192261, 13.682888], [0.739414, 2.195925, 12.94283], [2.166593, 4.6341, 12.28914], [0.731744, 7.075609, 11.586344], [2.184509, 0.760103, 10.9351], [0.728469, 3.191597, 10.239511], [2.172698, 5.60646, 9.547988], [0.726292, 8.019253, 8.864026], [2.178185, 1.744424, 8.24859], [0.724258, 4.182628, 7.495183], [2.174495, 6.5492, 6.787674], [0.723408, 0.311654, 6.174567], [3.624113, 5.134171, 16.98499], [5.088281, 0.871438, 18.215054], [3.624113, 3.188916, 18.900863], [5.064956, 5.701742, 19.402045], [3.624113, -0.640622, 20.135915], [5.063047, 1.73012, 20.968608], [3.624113, 4.216995, 21.533699], [5.066539, 6.644451, 22.181795], [3.624113, 1.180267, 0.451499], [5.071206, 3.6168, 1.083512], [3.624113, 6.080264, 1.67428], [5.074206, 8.486562, 2.466782], [3.624113, 2.154089, 3.192935], [5.07517, 4.638928, 3.730036], [3.624113, 6.967626, 4.372148], [5.070913, 2.663133, 5.594687], [5.071503, 7.504994, 16.410729], [3.624113, 1.261485, 15.79153], [5.091023, 3.624966, 15.048925], [3.624113, 6.05803, 14.325545], [5.06433, -0.192261, 13.682888], [3.624113, 2.216627, 13.016406], [5.081633, 4.6341, 12.28914], [3.624113, 7.047508, 11.6203], [5.063717, 0.760103, 10.9351], [3.624113, 3.193056, 10.279835], [5.075528, 5.60646, 9.547988], [3.624113, 8.006266, 8.879836], [5.070041, 1.744424, 8.24859], [3.624113, 4.180192, 7.517121], [5.073731, 6.5492, 6.787674], [3.624113, 0.30377, 6.181122], [6.51693, 5.141565, 16.975567], [7.977911, 0.768092, 18.279806], [6.457084, 3.216977, 19.028104], [7.977911, 5.684077, 19.406963], [6.516745, -0.668107, 20.17845], [7.977911, 1.739892, 20.97064], [6.523172, 4.233533, 21.597215], [7.977911, 6.645625, 22.191451], [6.525215, 1.186934, 0.450606], [7.977911, 3.615375, 1.092879], [6.525653, 6.09234, 1.69306], [7.977911, 8.492895, 2.47124], [6.524415, 2.155991, 3.194592], [7.977911, 4.643173, 3.733285], [6.523392, 6.971833, 4.375178], [7.977911, 2.663213, 5.588641], [7.977911, 7.502207, 16.369467], [6.527259, 1.239172, 15.733199], [7.977911, 3.754353, 14.732987], [6.50732, 6.121089, 14.29088], [7.977911, -0.188841, 13.642057], [6.508812, 2.195925, 12.94283], [7.977911, 4.688155, 12.164192], [6.516482, 7.075609, 11.586344], [7.977911, 0.765285, 10.912897], [6.519757, 3.191597, 10.239511], [7.977911, 5.624743, 9.499528], [6.521934, 8.019253, 8.864026], [7.977911, 1.748157, 8.237487], [6.523968, 4.182628, 7.495183], [7.977911, 6.553987, 6.773268], [6.524818, 0.311654, 6.174567], [7.977911, 2.979699, 17.045168]]}, "relaxed_by_dft_angstrom": {"symbols": ["Ag", "Ag", "Ag", "Ag", "Ag", "Ag", "Ag", "Ag", "Ag", "Ag", "Ag", "Ag", "Ag", "Ag", "Ag", "Ag", "Ag", "Ag", "Ag", "Ag", "Ag", "Ag", "Ag", "Ag", "Ag", "Ag", "Ag", "Ag", "Ag", "Ag", "Ag", "Ag", "Ag", "Ag", "Ag", "Ag", "Ag", "Ag", "Ag", "Ag", "Ag", "Ag", "Ag", "Ag", "Ag", "Ag", "Ag", "Ag", "Ag", "Ag", "Ag", "Ag", "Ag", "Ag", "Ag", "Ag", "Ag", "Ag", "Ag", "Ag", "Ag", "Ag", "Ag", "Ag", "Ag", "Ag", "Ag", "Ag", "Ag", "Ag", "Ag", "Ag", "Ag", "Ag", "Ag", "Ag", "Ag", "Ag", "Ag", "Ag", "Ag", "Ag", "Ag", "Ag", "Ag", "Ag", "Ag", "Ag", "Ag", "Ag", "Ag", "Ag", "Ag", "Ag", "Ag", "Ag", "Ni"], "cell": [[8.707596, 0.0, 0.0], [0.0, 8.707596, 0.0], [0.0, -0.87076, 22.539511]], "positions": [[0.731296, 5.141565, 16.975567], [2.159945, 0.871438, 18.215054], [0.791142, 3.216977, 19.028104], [2.18327, 5.701742, 19.402045], [0.731481, -0.668107, 20.17845], [2.185179, 1.73012, 20.968608], [0.725054, 4.233533, 21.597215], [2.181687, 6.644451, 22.181795], [0.723011, 1.186934, 0.450606], [2.17702, 3.6168, 1.083512], [0.722573, 6.09234, 1.69306], [2.17402, 8.486562, 2.466782], [0.723811, 2.155991, 3.194592], [2.173056, 4.638928, 3.730036], [0.724834, 6.971833, 4.375178], [2.177313, 2.663133, 5.594687], [2.176723, 7.504994, 16.410729], [0.720967, 1.239172, 15.733199], [2.157203, 3.624966, 15.048925], [0.740906, 6.121089, 14.29088], [2.183896, -0.192261, 13.682888], [0.739414, 2.195925, 12.94283], [2.166593, 4.6341, 12.28914], [0.731744, 7.075609, 11.586344], [2.184509, 0.760103, 10.9351], [0.728469, 3.191597, 10.239511], [2.172698, 5.60646, 9.547988], [0.726292, 8.019253, 8.864026], [2.178185, 1.744424, 8.24859], [0.724258, 4.182628, 7.495183], [2.174495, 6.5492, 6.787674], [0.723408, 0.311654, 6.174567], [3.624113, 5.134171, 16.98499], [5.088281, 0.871438, 18.215054], [3.624113, 3.188916, 18.900863], [5.064956, 5.701742, 19.402045], [3.624113, -0.640622, 20.135915], [5.063047, 1.73012, 20.968608], [3.624113, 4.216995, 21.533699], [5.066539, 6.644451, 22.181795], [3.624113, 1.180267, 0.451499], [5.071206, 3.6168, 1.083512], [3.624113, 6.080264, 1.67428], [5.074206, 8.486562, 2.466782], [3.624113, 2.154089, 3.192935], [5.07517, 4.638928, 3.730036], [3.624113, 6.967626, 4.372148], [5.070913, 2.663133, 5.594687], [5.071503, 7.504994, 16.410729], [3.624113, 1.261485, 15.79153], [5.091023, 3.624966, 15.048925], [3.624113, 6.05803, 14.325545], [5.06433, -0.192261, 13.682888], [3.624113, 2.216627, 13.016406], [5.081633, 4.6341, 12.28914], [3.624113, 7.047508, 11.6203], [5.063717, 0.760103, 10.9351], [3.624113, 3.193056, 10.279835], [5.075528, 5.60646, 9.547988], [3.624113, 8.006266, 8.879836], [5.070041, 1.744424, 8.24859], [3.624113, 4.180192, 7.517121], [5.073731, 6.5492, 6.787674], [3.624113, 0.30377, 6.181122], [6.51693, 5.141565, 16.975567], [7.977911, 0.768092, 18.279806], [6.457084, 3.216977, 19.028104], [7.977911, 5.684077, 19.406963], [6.516745, -0.668107, 20.17845], [7.977911, 1.739892, 20.97064], [6.523172, 4.233533, 21.597215], [7.977911, 6.645625, 22.191451], [6.525215, 1.186934, 0.450606], [7.977911, 3.615375, 1.092879], [6.525653, 6.09234, 1.69306], [7.977911, 8.492895, 2.47124], [6.524415, 2.155991, 3.194592], [7.977911, 4.643173, 3.733285], [6.523392, 6.971833, 4.375178], [7.977911, 2.663213, 5.588641], [7.977911, 7.502207, 16.369467], [6.527259, 1.239172, 15.733199], [7.977911, 3.754353, 14.732987], [6.50732, 6.121089, 14.29088], [7.977911, -0.188841, 13.642057], [6.508812, 2.195925, 12.94283], [7.977911, 4.688155, 12.164192], [6.516482, 7.075609, 11.586344], [7.977911, 0.765285, 10.912897], [6.519757, 3.191597, 10.239511], [7.977911, 5.624743, 9.499528], [6.521934, 8.019253, 8.864026], [7.977911, 1.748157, 8.237487], [6.523968, 4.182628, 7.495183], [7.977911, 6.553987, 6.773268], [6.524818, 0.311654, 6.174567], [7.977911, 2.979699, 17.045168]]}}, {"cell": "clean Σ5(100) twist boundary", "dft_version": "0.2.0", "k_mesh": [4, 4, 2], "energy_eV": -760389.0121489483, "stress_GPa": [[1.06, -0.0286, 0.0035], [-0.0286, 1.1029, 0.0017], [0.0035, 0.0017, 0.3469]], "total_site_moment_bohr_magnetons": 0.0, "start_made_by": "relaxation in the learned potential PET-OMat", "start_angstrom": {"symbols": ["Ag", "Ag", "Ag", "Ag", "Ag", "Ag", "Ag", "Ag", "Ag", "Ag", "Ag", "Ag", "Ag", "Ag", "Ag", "Ag", "Ag", "Ag", "Ag", "Ag", "Ag", "Ag", "Ag", "Ag", "Ag", "Ag", "Ag", "Ag", "Ag", "Ag", "Ag", "Ag", "Ag", "Ag", "Ag", "Ag", "Ag", "Ag", "Ag", "Ag", "Ag", "Ag", "Ag", "Ag", "Ag", "Ag", "Ag", "Ag", "Ag", "Ag", "Ag", "Ag", "Ag", "Ag", "Ag", "Ag", "Ag", "Ag", "Ag", "Ag", "Ag", "Ag", "Ag", "Ag", "Ag", "Ag", "Ag", "Ag", "Ag", "Ag", "Ag", "Ag", "Ag", "Ag", "Ag", "Ag", "Ag", "Ag", "Ag", "Ag", "Ag", "Ag", "Ag", "Ag", "Ag", "Ag", "Ag", "Ag", "Ag", "Ag", "Ag", "Ag", "Ag", "Ag", "Ag", "Ag", "Ag", "Ag", "Ag", "Ag"], "cell": [[8.707596, -2.902532, 0.0], [2.902532, 8.707596, 0.0], [2.322026, 1.161013, 21.199068]], "positions": [[11.021211, 4.079211, 16.88076], [5.206446, 4.1582, 17.155065], [5.296016, 6.994522, 17.153913], [2.237293, 1.16633, 17.154943], [11.03289, 1.100667, 17.155405], [12.455213, 5.500447, 19.139728], [6.668747, 5.534104, 19.210138], [9.589259, 2.657854, 19.149111], [3.795747, 2.606174, 19.139265], [3.732892, 5.552141, 19.139755], [-0.008127, 0.016319, 0.010571], [8.709951, 0.014754, 0.010355], [8.705249, 2.922838, 0.026208], [5.210651, 4.075877, 21.194002], [2.883923, 5.822948, 0.010787], [1.460686, 1.498269, 2.080482], [10.183007, 1.446574, 2.080454], [10.120153, 4.392542, 2.080945], [4.32664, 4.340861, 2.071099], [7.247153, 1.464612, 2.010072], [2.894688, 2.919504, 4.33945], [2.883009, 5.898048, 4.064805], [11.678606, 5.832385, 4.065267], [8.619883, 0.004194, 4.066297], [8.709453, 2.840515, 4.065145], [4.288993, 7.327638, 14.664679], [9.570921, -0.274099, 14.938984], [9.044216, 3.734495, 14.664339], [11.366513, 2.102775, 14.664801], [4.868726, 3.152712, 14.665831], [9.279566, 1.719918, 12.680479], [2.859581, 2.92118, 12.670633], [11.018485, 4.080808, 12.609606], [4.670999, 5.236505, 12.680016], [12.765568, 6.440314, 12.679989], [11.311748, 2.048092, 10.610105], [4.931215, 3.218429, 10.609889], [4.352328, 7.274881, 10.625742], [9.563571, -0.276166, 10.594468], [8.984685, 3.780286, 10.610321], [4.636334, 5.278797, 8.539731], [1.150331, 0.558401, 8.540221], [9.2449, 1.762211, 8.540194], [2.897414, 2.917907, 8.610604], [11.056318, 4.077535, 8.549577], [9.626907, -0.328923, 6.555531], [9.047174, 3.846004, 6.554378], [2.549387, 4.89594, 6.555409], [4.871683, 3.26422, 6.555871], [4.344979, 7.272814, 6.281226], [5.216147, 1.176679, 16.88076], [11.01151, 7.060732, 17.155065], [8.198548, 1.189458, 17.153913], [8.042357, 4.068862, 17.154943], [8.130358, 6.905731, 17.155405], [6.650149, 2.597915, 19.139728], [9.571279, -0.27096, 19.210138], [6.686728, 8.462918, 19.149111], [9.600811, 5.508705, 19.139265], [6.635424, -0.252923, 19.139755], [5.796937, 2.918851, 0.010571], [5.807419, 5.819818, 0.010355], [2.900185, 0.020306, 0.026208], [11.015715, 6.978409, 21.194002], [5.786455, 0.017884, 0.010787], [7.26575, 4.400801, 2.080482], [7.280476, 7.251638, 2.080454], [4.315089, 1.49001, 2.080945], [7.229172, -1.464203, 2.071099], [4.344621, 7.269675, 2.010072], [8.699752, 5.822036, 4.33945], [5.785541, 0.092984, 4.064805], [5.873543, 2.929853, 4.065267], [5.717351, 5.809258, 4.066297], [2.904389, -0.062016, 4.065145], [7.191525, 1.522574, 14.664679], [6.668389, 5.530965, 14.938984], [3.239152, 0.831964, 14.664339], [8.463981, 7.907839, 14.664801], [10.673789, 6.055243, 14.665831], [6.377034, 7.524982, 12.680479], [8.664645, 5.823712, 12.670633], [5.213421, 1.178276, 12.609606], [7.573531, -0.568559, 12.680016], [6.960504, 3.537782, 12.679989], [5.506684, -0.85444, 10.610105], [10.736278, 6.120961, 10.609889], [7.25486, 1.469817, 10.625742], [6.661039, 5.528898, 10.594468], [3.179621, 0.877754, 10.610321], [7.538866, -0.526266, 8.539731], [6.955395, 3.460933, 8.540221], [6.342368, 7.567275, 8.540194], [8.702478, 5.820439, 8.610604], [5.251254, 1.175003, 8.549577], [6.724375, 5.476141, 6.555531], [3.24211, 0.943472, 6.554378], [5.451919, -0.909124, 6.555409], [10.676747, 6.166752, 6.555871], [7.247511, 1.46775, 6.281226]]}, "relaxed_by_dft_angstrom": {"symbols": ["Ag", "Ag", "Ag", "Ag", "Ag", "Ag", "Ag", "Ag", "Ag", "Ag", "Ag", "Ag", "Ag", "Ag", "Ag", "Ag", "Ag", "Ag", "Ag", "Ag", "Ag", "Ag", "Ag", "Ag", "Ag", "Ag", "Ag", "Ag", "Ag", "Ag", "Ag", "Ag", "Ag", "Ag", "Ag", "Ag", "Ag", "Ag", "Ag", "Ag", "Ag", "Ag", "Ag", "Ag", "Ag", "Ag", "Ag", "Ag", "Ag", "Ag", "Ag", "Ag", "Ag", "Ag", "Ag", "Ag", "Ag", "Ag", "Ag", "Ag", "Ag", "Ag", "Ag", "Ag", "Ag", "Ag", "Ag", "Ag", "Ag", "Ag", "Ag", "Ag", "Ag", "Ag", "Ag", "Ag", "Ag", "Ag", "Ag", "Ag", "Ag", "Ag", "Ag", "Ag", "Ag", "Ag", "Ag", "Ag", "Ag", "Ag", "Ag", "Ag", "Ag", "Ag", "Ag", "Ag", "Ag", "Ag", "Ag", "Ag"], "cell": [[8.707596, -2.902532, 0.0], [2.902532, 8.707596, 0.0], [2.322026, 1.161013, 21.199068]], "positions": [[11.021211, 4.079211, 16.88076], [5.206446, 4.1582, 17.155065], [5.296016, 6.994522, 17.153913], [2.237293, 1.16633, 17.154943], [11.03289, 1.100667, 17.155405], [12.455213, 5.500447, 19.139728], [6.668747, 5.534104, 19.210138], [9.58926, 2.657854, 19.149111], [3.795747, 2.606173, 19.139265], [3.732892, 5.552141, 19.139755], [-0.008127, 0.016319, 0.010571], [8.709951, 0.014754, 0.010355], [8.705249, 2.922838, 0.026208], [5.210651, 4.075877, 21.194002], [2.883923, 5.822948, 0.010787], [1.460686, 1.498269, 2.080482], [10.183007, 1.446574, 2.080455], [10.120153, 4.392542, 2.080945], [4.32664, 4.340861, 2.071099], [7.247153, 1.464611, 2.010072], [2.894688, 2.919504, 4.33945], [2.883009, 5.898048, 4.064805], [11.678607, 5.832385, 4.065267], [8.619883, 0.004194, 4.066297], [8.709453, 2.840515, 4.065145], [4.288993, 7.327638, 14.664679], [9.570921, -0.274099, 14.938984], [9.044217, 3.734495, 14.664339], [11.366513, 2.102775, 14.664801], [4.868726, 3.152711, 14.665831], [9.279566, 1.719918, 12.680479], [2.859581, 2.92118, 12.670633], [11.018485, 4.080808, 12.609606], [4.670999, 5.236505, 12.680016], [12.765568, 6.440314, 12.679989], [11.311748, 2.048092, 10.610105], [4.931215, 3.218429, 10.609889], [4.352328, 7.274881, 10.625742], [9.563571, -0.276166, 10.594468], [8.984685, 3.780286, 10.610321], [4.636334, 5.278797, 8.539731], [1.150331, 0.558401, 8.540221], [9.2449, 1.762211, 8.540194], [2.897414, 2.917907, 8.610604], [11.056318, 4.077535, 8.549577], [9.626907, -0.328923, 6.555531], [9.047174, 3.846004, 6.554379], [2.549387, 4.89594, 6.555409], [4.871683, 3.26422, 6.555871], [4.344979, 7.272814, 6.281226], [5.216147, 1.176679, 16.88076], [11.01151, 7.060732, 17.155065], [8.198548, 1.189458, 17.153913], [8.042357, 4.068862, 17.154943], [8.130358, 6.905731, 17.155405], [6.650149, 2.597915, 19.139728], [9.571279, -0.27096, 19.210138], [6.686728, 8.462918, 19.149111], [9.600811, 5.508705, 19.139265], [6.635424, -0.252923, 19.139755], [5.796937, 2.918851, 0.010571], [5.807419, 5.819818, 0.010355], [2.900185, 0.020306, 0.026208], [11.015715, 6.978409, 21.194002], [5.786455, 0.017884, 0.010787], [7.26575, 4.400801, 2.080482], [7.280475, 7.251638, 2.080455], [4.315089, 1.49001, 2.080945], [7.229172, -1.464203, 2.071099], [4.344621, 7.269675, 2.010072], [8.699752, 5.822036, 4.33945], [5.785541, 0.092984, 4.064805], [5.873543, 2.929853, 4.065267], [5.717351, 5.809258, 4.066297], [2.904389, -0.062017, 4.065145], [7.191525, 1.522574, 14.664679], [6.668389, 5.530965, 14.938984], [3.239153, 0.831963, 14.664339], [8.463981, 7.907839, 14.664801], [10.67379, 6.055243, 14.665831], [6.377034, 7.524982, 12.680479], [8.664645, 5.823712, 12.670633], [5.213421, 1.178276, 12.609606], [7.573531, -0.568559, 12.680016], [6.960504, 3.537782, 12.679989], [5.506684, -0.85444, 10.610105], [10.736279, 6.120961, 10.609889], [7.25486, 1.469817, 10.625742], [6.661039, 5.528898, 10.594468], [3.179621, 0.877754, 10.610321], [7.538866, -0.526267, 8.539731], [6.955395, 3.460933, 8.540221], [6.342368, 7.567275, 8.540194], [8.702478, 5.820439, 8.610604], [5.251254, 1.175003, 8.549577], [6.724375, 5.476141, 6.555531], [3.24211, 0.943472, 6.554379], [5.451919, -0.909124, 6.555409], [10.676747, 6.166752, 6.555871], [7.247511, 1.46775, 6.281226]]}}, {"cell": "Σ5(100) twist boundary with one Ni", "site": "in place of one Ag, 0.0 Å from site 4, 12 neighbours at 2.79–2.88 Å and the next at 4.06", "energy_from_the_grain_eV": -0.037, "k_mesh": [4, 4, 2], "energy_eV": -758629.4898223832, "stress_GPa": [[1.4535, -0.0253, -0.0102], [-0.0253, 1.4982, -0.0103], [-0.0102, -0.0103, 0.7802]], "total_site_moment_bohr_magnetons": 0.0, "start_made_by": "relaxation in the learned potential PET-OMat", "start_angstrom": {"symbols": ["Ag", "Ag", "Ag", "Ag", "Ag", "Ag", "Ag", "Ag", "Ag", "Ag", "Ag", "Ag", "Ag", "Ag", "Ag", "Ag", "Ag", "Ag", "Ag", "Ag", "Ag", "Ag", "Ag", "Ag", "Ag", "Ag", "Ag", "Ag", "Ag", "Ag", "Ag", "Ag", "Ag", "Ag", "Ag", "Ag", "Ag", "Ag", "Ag", "Ag", "Ag", "Ag", "Ag", "Ag", "Ag", "Ag", "Ag", "Ag", "Ag", "Ag", "Ag", "Ag", "Ag", "Ag", "Ag", "Ag", "Ag", "Ag", "Ag", "Ag", "Ag", "Ag", "Ag", "Ag", "Ag", "Ag", "Ag", "Ag", "Ag", "Ag", "Ag", "Ag", "Ag", "Ag", "Ag", "Ag", "Ag", "Ag", "Ag", "Ag", "Ag", "Ag", "Ag", "Ag", "Ag", "Ag", "Ag", "Ag", "Ag", "Ag", "Ag", "Ag", "Ag", "Ni", "Ag", "Ag", "Ag", "Ag", "Ag", "Ag"], "cell": [[8.707596, -2.902532, 0.0], [2.902532, 8.707596, 0.0], [2.322026, 1.161013, 21.199068]], "positions": [[11.024672, 4.085514, 16.878112], [5.207184, 4.167564, 17.147717], [5.297745, 7.007576, 17.148398], [2.244023, 1.181139, 17.15225], [11.03275, 1.11556, 17.152723], [12.460286, 5.512778, 19.144299], [6.668415, 5.544997, 19.2155], [9.590114, 2.667915, 19.155471], [3.797592, 2.620226, 19.144712], [3.736487, 5.563243, 19.144568], [-0.007266, 0.029321, 0.023906], [8.709797, 0.027419, 0.023757], [8.709249, 2.935095, 0.03911], [5.212447, 4.086378, 21.207777], [2.887984, 5.835414, 0.024006], [1.455107, 1.510414, 2.098138], [10.186737, 1.464134, 2.097679], [10.126481, 4.408367, 2.105353], [4.335099, 4.349088, 2.088926], [7.248131, 1.475139, 2.031961], [2.895513, 2.925201, 4.35444], [2.898822, 5.912292, 4.081834], [11.671915, 5.862384, 4.114223], [8.61626, 0.031192, 4.080684], [8.727777, 2.858584, 4.109473], [4.289621, 7.31747, 14.648797], [9.570792, -0.276658, 14.925978], [9.041779, 3.724997, 14.66211], [11.363952, 2.096351, 14.64706], [4.871703, 3.151491, 14.6504], [9.273822, 1.722227, 12.656804], [2.858581, 2.915189, 12.655338], [11.005596, 4.080265, 12.591306], [4.676111, 5.238526, 12.656556], [12.759308, 6.42743, 12.658324], [11.291499, 2.045196, 10.598461], [4.931773, 3.233357, 10.599694], [4.351706, 7.270616, 10.618358], [9.561324, -0.299927, 10.583586], [8.970136, 3.81829, 10.559221], [4.602198, 5.305572, 8.538625], [1.184563, 0.523621, 8.537798], [9.21433, 1.722987, 8.537206], [2.89618, 2.915096, 8.600932], [11.001219, 4.084695, 8.564493], [9.621285, -0.387996, 6.557344], [8.993538, 3.874698, 6.622282], [2.496079, 4.896694, 6.557188], [4.874882, 3.312601, 6.561041], [4.345197, 7.272946, 6.299848], [5.218709, 1.186111, 16.874704], [11.015311, 7.070021, 17.153284], [8.199321, 1.2033, 17.146817], [8.046988, 4.083872, 17.158707], [8.132115, 6.919067, 17.159477], [6.651535, 2.608963, 19.144732], [9.572792, -0.259025, 19.213636], [6.688141, 8.4751, 19.154702], [9.605, 5.520661, 19.147009], [6.639618, -0.241382, 19.144622], [5.799511, 2.928267, 0.023311], [5.810675, 5.829401, 0.022799], [2.900209, 0.029402, 0.039107], [11.018958, 6.989932, 21.208485], [5.787175, 0.027263, 0.024413], [7.272838, 4.407608, 2.103864], [7.278582, 7.256492, 2.104593], [4.314977, 1.492879, 2.098706], [7.225334, -1.450311, 2.096433], [4.345439, 7.279586, 2.032024], [8.700587, 5.828538, 4.363381], [5.766795, 0.094259, 4.11365], [5.879653, 2.924211, 4.080246], [5.726801, 5.800592, 4.111723], [2.888232, -0.058336, 4.078395], [7.192278, 1.514668, 14.647241], [6.669902, 5.531585, 14.931338], [3.237014, 0.827398, 14.651433], [8.463655, 7.90554, 14.658337], [10.67667, 6.050453, 14.662681], [6.385133, 7.522194, 12.66109], [8.664655, 5.82074, 12.671227], [5.219122, 1.166351, 12.587429], [7.571099, -0.582589, 12.66077], [6.963954, 3.541139, 12.661545], [5.52196, -0.894834, 10.562148], [10.696726, 6.101228, 10.559499], [7.256982, 1.467833, 10.617536], [6.699443, 5.541192, 10.54859], [3.196962, 0.873227, 10.598032], [7.525903, -0.585159, 8.555508], [6.966101, 3.512941, 8.555688], [6.398522, 7.551223, 8.555733], [8.699289, 5.817584, 8.615659], [5.281624, 1.205267, 8.548751], [6.755859, 5.524285, 6.620045], [3.295361, 0.937148, 6.55901], [5.504005, -0.94373, 6.620282], [10.642264, 6.10892, 6.624738], [7.247793, 1.468259, 6.300613]]}, "relaxed_by_dft_angstrom": {"symbols": ["Ag", "Ag", "Ag", "Ag", "Ag", "Ag", "Ag", "Ag", "Ag", "Ag", "Ag", "Ag", "Ag", "Ag", "Ag", "Ag", "Ag", "Ag", "Ag", "Ag", "Ag", "Ag", "Ag", "Ag", "Ag", "Ag", "Ag", "Ag", "Ag", "Ag", "Ag", "Ag", "Ag", "Ag", "Ag", "Ag", "Ag", "Ag", "Ag", "Ag", "Ag", "Ag", "Ag", "Ag", "Ag", "Ag", "Ag", "Ag", "Ag", "Ag", "Ag", "Ag", "Ag", "Ag", "Ag", "Ag", "Ag", "Ag", "Ag", "Ag", "Ag", "Ag", "Ag", "Ag", "Ag", "Ag", "Ag", "Ag", "Ag", "Ag", "Ag", "Ag", "Ag", "Ag", "Ag", "Ag", "Ag", "Ag", "Ag", "Ag", "Ag", "Ag", "Ag", "Ag", "Ag", "Ag", "Ag", "Ag", "Ag", "Ag", "Ag", "Ag", "Ag", "Ni", "Ag", "Ag", "Ag", "Ag", "Ag", "Ag"], "cell": [[8.707596, -2.902532, 0.0], [2.902532, 8.707596, 0.0], [2.322026, 1.161013, 21.199068]], "positions": [[11.024672, 4.085514, 16.878112], [5.207184, 4.167564, 17.147717], [5.297745, 7.007576, 17.148398], [2.244023, 1.181139, 17.15225], [11.03275, 1.11556, 17.152723], [12.460286, 5.512778, 19.144299], [6.668415, 5.544997, 19.2155], [9.590114, 2.667915, 19.155471], [3.797592, 2.620226, 19.144712], [3.736487, 5.563243, 19.144568], [-0.007266, 0.029321, 0.023906], [8.709797, 0.027419, 0.023757], [8.709249, 2.935095, 0.03911], [5.212447, 4.086378, 21.207777], [2.887984, 5.835414, 0.024006], [1.455107, 1.510414, 2.098138], [10.186737, 1.464134, 2.097679], [10.126481, 4.408367, 2.105353], [4.335099, 4.349088, 2.088926], [7.248131, 1.475139, 2.031961], [2.895513, 2.925201, 4.35444], [2.898822, 5.912292, 4.081834], [11.671915, 5.862384, 4.114223], [8.61626, 0.031192, 4.080684], [8.727777, 2.858584, 4.109473], [4.289621, 7.31747, 14.648797], [9.570792, -0.276658, 14.925978], [9.041779, 3.724997, 14.66211], [11.363952, 2.096351, 14.64706], [4.871703, 3.151491, 14.6504], [9.273822, 1.722227, 12.656804], [2.858581, 2.915189, 12.655338], [11.005596, 4.080265, 12.591306], [4.676111, 5.238526, 12.656556], [12.759308, 6.42743, 12.658324], [11.291499, 2.045196, 10.598461], [4.931773, 3.233357, 10.599694], [4.351706, 7.270616, 10.618358], [9.561324, -0.299927, 10.583586], [8.970136, 3.81829, 10.559221], [4.602198, 5.305572, 8.538625], [1.184563, 0.523621, 8.537798], [9.21433, 1.722987, 8.537206], [2.89618, 2.915096, 8.600932], [11.001219, 4.084695, 8.564493], [9.621285, -0.387996, 6.557344], [8.993538, 3.874698, 6.622282], [2.496079, 4.896694, 6.557188], [4.874882, 3.312601, 6.561041], [4.345197, 7.272946, 6.299848], [5.218709, 1.186111, 16.874704], [11.015311, 7.070021, 17.153284], [8.199321, 1.2033, 17.146817], [8.046988, 4.083872, 17.158707], [8.132115, 6.919067, 17.159477], [6.651535, 2.608963, 19.144732], [9.572792, -0.259025, 19.213636], [6.688141, 8.4751, 19.154702], [9.605, 5.520661, 19.147009], [6.639618, -0.241382, 19.144622], [5.799511, 2.928267, 0.023311], [5.810675, 5.829401, 0.022799], [2.900209, 0.029402, 0.039107], [11.018958, 6.989932, 21.208485], [5.787175, 0.027263, 0.024413], [7.272838, 4.407608, 2.103864], [7.278582, 7.256492, 2.104593], [4.314977, 1.492879, 2.098706], [7.225334, -1.450311, 2.096433], [4.345439, 7.279586, 2.032024], [8.700587, 5.828538, 4.363381], [5.766795, 0.094259, 4.11365], [5.879653, 2.924211, 4.080246], [5.726801, 5.800592, 4.111723], [2.888232, -0.058336, 4.078395], [7.192278, 1.514668, 14.647241], [6.669902, 5.531585, 14.931338], [3.237014, 0.827398, 14.651433], [8.463655, 7.90554, 14.658337], [10.67667, 6.050453, 14.662681], [6.385133, 7.522194, 12.66109], [8.664655, 5.82074, 12.671227], [5.219122, 1.166351, 12.587429], [7.571099, -0.582589, 12.66077], [6.963954, 3.541139, 12.661545], [5.52196, -0.894834, 10.562148], [10.696726, 6.101228, 10.559499], [7.256982, 1.467833, 10.617536], [6.699443, 5.541192, 10.54859], [3.196962, 0.873227, 10.598032], [7.525903, -0.585159, 8.555508], [6.966101, 3.512941, 8.555688], [6.398522, 7.551223, 8.555733], [8.699289, 5.817584, 8.615659], [5.281624, 1.205267, 8.548751], [6.755859, 5.524285, 6.620045], [3.295361, 0.937148, 6.55901], [5.504005, -0.94373, 6.620282], [10.642264, 6.10892, 6.624738], [7.247793, 1.468259, 6.300613]]}}, {"cell": "Σ5(100) twist boundary with one Ni", "site": "in place of one Ag, 0.3 Å from site 1, with like sites only 2.71 Å apart, 9 neighbours at 2.59–2.79 Å and the next at 3.30", "energy_from_the_grain_eV": -0.029, "k_mesh": [4, 4, 2], "energy_eV": -758629.4826249955, "stress_GPa": [[1.4822, -0.0516, -0.2561], [-0.0516, 1.5256, 0.0212], [-0.2561, 0.0212, 0.7786]], "total_site_moment_bohr_magnetons": 0.0, "start_made_by": "relaxation in the learned potential PET-OMat", "start_angstrom": {"symbols": ["Ag", "Ag", "Ag", "Ni", "Ag", "Ag", "Ag", "Ag", "Ag", "Ag", "Ag", "Ag", "Ag", "Ag", "Ag", "Ag", "Ag", "Ag", "Ag", "Ag", "Ag", "Ag", "Ag", "Ag", "Ag", "Ag", "Ag", "Ag", "Ag", "Ag", "Ag", "Ag", "Ag", "Ag", "Ag", "Ag", "Ag", "Ag", "Ag", "Ag", "Ag", "Ag", "Ag", "Ag", "Ag", "Ag", "Ag", "Ag", "Ag", "Ag", "Ag", "Ag", "Ag", "Ag", "Ag", "Ag", "Ag", "Ag", "Ag", "Ag", "Ag", "Ag", "Ag", "Ag", "Ag", "Ag", "Ag", "Ag", "Ag", "Ag", "Ag", "Ag", "Ag", "Ag", "Ag", "Ag", "Ag", "Ag", "Ag", "Ag", "Ag", "Ag", "Ag", "Ag", "Ag", "Ag", "Ag", "Ag", "Ag", "Ag", "Ag", "Ag", "Ag", "Ag", "Ag", "Ag", "Ag", "Ag", "Ag", "Ag"], "cell": [[8.707596, -2.902532, 0.0], [2.902532, 8.707596, 0.0], [2.322026, 1.161013, 21.199068]], "positions": [[11.092885, 4.020646, 16.900918], [5.362537, 4.213777, 17.149203], [5.511423, 7.189973, 17.040488], [2.42959, 1.190227, 17.387363], [11.205283, 0.929239, 17.06932], [12.662199, 5.497113, 19.121955], [6.803087, 5.59078, 19.168375], [9.737875, 2.624003, 19.117701], [3.929464, 2.622329, 19.136396], [3.871852, 5.569242, 19.08169], [0.141076, 0.021983, 0.005982], [8.852172, 0.02523, 0.003311], [8.857005, 2.920903, -0.00188], [5.351782, 4.092998, 21.164567], [3.034946, 5.830843, 0.002097], [1.599265, 1.495821, 2.072741], [10.317057, 1.459367, 2.060074], [10.257311, 4.39806, 2.086623], [4.468679, 4.341902, 2.048836], [7.368583, 1.488605, 1.998077], [2.961351, 2.912566, 4.319505], [3.030254, 5.884874, 4.052798], [11.794747, 5.858366, 4.104606], [8.745604, 0.02954, 4.027435], [8.852232, 2.83889, 4.080252], [4.131015, 7.300767, 14.686383], [9.483292, -0.28029, 14.921588], [8.88864, 3.719999, 14.639209], [11.176083, 2.110984, 14.646011], [4.673863, 3.153806, 14.742807], [9.122957, 1.709758, 12.673567], [2.718602, 2.899934, 12.700341], [10.873265, 4.10835, 12.630801], [4.528359, 5.231826, 12.708494], [12.610288, 6.443261, 12.736051], [11.17554, 2.051527, 10.636369], [4.786489, 3.217609, 10.62887], [4.208374, 7.278366, 10.645511], [9.421678, -0.28147, 10.615044], [8.841004, 3.786332, 10.630201], [4.495262, 5.275526, 8.544272], [1.012557, 0.556564, 8.56314], [9.122197, 1.762293, 8.564881], [2.771729, 2.935501, 8.61689], [10.924457, 4.073707, 8.557385], [9.500778, -0.331992, 6.5841], [8.895472, 3.856297, 6.587475], [2.401172, 4.904098, 6.51422], [4.770711, 3.255462, 6.544758], [4.283355, 7.26256, 6.300904], [5.178689, 1.183895, 16.90807], [11.348175, 6.999856, 17.1567], [8.318803, 1.199034, 17.108075], [8.178968, 4.087315, 17.19535], [8.396115, 6.887021, 17.118977], [6.779123, 2.596089, 19.117621], [9.736631, -0.272213, 19.191142], [6.856756, 8.483672, 19.131182], [9.782898, 5.504516, 19.135654], [6.817357, -0.259978, 19.097417], [5.932907, 2.925599, -0.029685], [5.959267, 5.830505, -0.015472], [3.052385, 0.029326, 0.010825], [11.171349, 6.976713, 21.182397], [5.932106, 0.021867, -0.012907], [7.399896, 4.391482, 2.063034], [7.416945, 7.261565, 2.0558], [4.452475, 1.501817, 2.076519], [7.367499, -1.463367, 2.058435], [4.476608, 7.289805, 2.006115], [8.765841, 5.814753, 4.320454], [5.929732, 0.083526, 4.050366], [5.984973, 2.955207, 4.100835], [5.847416, 5.829077, 4.027413], [3.052698, -0.066545, 4.078941], [7.048912, 1.514372, 14.707153], [6.594616, 5.526836, 14.916848], [3.016943, 0.81464, 14.896136], [8.243811, 7.94634, 14.654067], [10.453746, 6.070989, 14.763493], [6.201917, 7.566033, 12.708484], [8.51243, 5.836686, 12.682151], [5.033055, 1.199075, 12.66147], [7.416021, -0.571325, 12.720677], [6.794159, 3.523769, 12.703641], [5.359332, -0.840708, 10.638491], [10.593544, 6.130549, 10.630175], [7.101892, 1.462181, 10.644949], [6.515312, 5.537358, 10.617337], [3.034025, 0.885422, 10.624331], [7.396023, -0.530692, 8.542753], [6.818577, 3.460353, 8.570664], [6.220142, 7.569623, 8.55805], [8.576566, 5.839192, 8.622882], [5.119684, 1.171856, 8.547799], [6.601653, 5.471746, 6.586227], [3.089833, 0.956627, 6.581363], [5.304951, -0.901941, 6.510697], [10.574064, 6.153646, 6.54594], [7.185853, 1.460778, 6.30077]]}, "relaxed_by_dft_angstrom": {"symbols": ["Ag", "Ag", "Ag", "Ni", "Ag", "Ag", "Ag", "Ag", "Ag", "Ag", "Ag", "Ag", "Ag", "Ag", "Ag", "Ag", "Ag", "Ag", "Ag", "Ag", "Ag", "Ag", "Ag", "Ag", "Ag", "Ag", "Ag", "Ag", "Ag", "Ag", "Ag", "Ag", "Ag", "Ag", "Ag", "Ag", "Ag", "Ag", "Ag", "Ag", "Ag", "Ag", "Ag", "Ag", "Ag", "Ag", "Ag", "Ag", "Ag", "Ag", "Ag", "Ag", "Ag", "Ag", "Ag", "Ag", "Ag", "Ag", "Ag", "Ag", "Ag", "Ag", "Ag", "Ag", "Ag", "Ag", "Ag", "Ag", "Ag", "Ag", "Ag", "Ag", "Ag", "Ag", "Ag", "Ag", "Ag", "Ag", "Ag", "Ag", "Ag", "Ag", "Ag", "Ag", "Ag", "Ag", "Ag", "Ag", "Ag", "Ag", "Ag", "Ag", "Ag", "Ag", "Ag", "Ag", "Ag", "Ag", "Ag", "Ag"], "cell": [[8.707596, -2.902532, 0.0], [2.902532, 8.707596, 0.0], [2.322026, 1.161013, 21.199068]], "positions": [[11.092885, 4.020646, 16.900918], [5.362537, 4.213777, 17.149203], [5.511423, 7.189973, 17.040488], [2.42959, 1.190227, 17.387363], [11.205283, 0.929239, 17.06932], [12.662199, 5.497113, 19.121955], [6.803087, 5.59078, 19.168375], [9.737875, 2.624003, 19.117701], [3.929464, 2.622329, 19.136396], [3.871852, 5.569242, 19.08169], [0.141076, 0.021983, 0.005982], [8.852172, 0.02523, 0.003311], [8.857005, 2.920903, -0.00188], [5.351782, 4.092998, 21.164567], [3.034946, 5.830843, 0.002097], [1.599265, 1.495821, 2.072741], [10.317057, 1.459367, 2.060074], [10.257311, 4.39806, 2.086623], [4.468679, 4.341902, 2.048836], [7.368583, 1.488605, 1.998077], [2.961351, 2.912566, 4.319505], [3.030254, 5.884874, 4.052798], [11.794747, 5.858366, 4.104606], [8.745604, 0.02954, 4.027435], [8.852232, 2.83889, 4.080252], [4.131015, 7.300767, 14.686383], [9.483292, -0.28029, 14.921588], [8.88864, 3.719999, 14.639209], [11.176083, 2.110984, 14.646011], [4.673863, 3.153806, 14.742807], [9.122957, 1.709758, 12.673567], [2.718602, 2.899934, 12.700341], [10.873265, 4.10835, 12.630801], [4.528359, 5.231826, 12.708494], [12.610288, 6.443261, 12.736051], [11.17554, 2.051527, 10.636369], [4.786489, 3.217609, 10.62887], [4.208374, 7.278366, 10.645511], [9.421678, -0.28147, 10.615044], [8.841004, 3.786332, 10.630201], [4.495262, 5.275526, 8.544272], [1.012557, 0.556564, 8.56314], [9.122197, 1.762293, 8.564881], [2.771729, 2.935501, 8.61689], [10.924457, 4.073707, 8.557385], [9.500778, -0.331992, 6.5841], [8.895472, 3.856297, 6.587475], [2.401172, 4.904098, 6.51422], [4.770711, 3.255462, 6.544758], [4.283355, 7.26256, 6.300904], [5.178689, 1.183895, 16.90807], [11.348175, 6.999856, 17.1567], [8.318803, 1.199034, 17.108075], [8.178968, 4.087315, 17.19535], [8.396115, 6.887021, 17.118977], [6.779123, 2.596089, 19.117621], [9.736631, -0.272213, 19.191142], [6.856756, 8.483672, 19.131182], [9.782898, 5.504516, 19.135654], [6.817357, -0.259978, 19.097417], [5.932907, 2.925599, -0.029685], [5.959267, 5.830505, -0.015472], [3.052385, 0.029326, 0.010825], [11.171349, 6.976713, 21.182397], [5.932106, 0.021867, -0.012907], [7.399896, 4.391482, 2.063034], [7.416945, 7.261565, 2.0558], [4.452475, 1.501817, 2.076519], [7.367499, -1.463367, 2.058435], [4.476608, 7.289805, 2.006115], [8.765841, 5.814753, 4.320454], [5.929732, 0.083526, 4.050366], [5.984973, 2.955207, 4.100835], [5.847416, 5.829077, 4.027413], [3.052698, -0.066545, 4.078941], [7.048912, 1.514372, 14.707153], [6.594616, 5.526836, 14.916848], [3.016943, 0.81464, 14.896136], [8.243811, 7.94634, 14.654067], [10.453746, 6.070989, 14.763493], [6.201917, 7.566033, 12.708484], [8.51243, 5.836686, 12.682151], [5.033055, 1.199075, 12.66147], [7.416021, -0.571325, 12.720677], [6.794159, 3.523769, 12.703641], [5.359332, -0.840708, 10.638491], [10.593544, 6.130549, 10.630175], [7.101892, 1.462181, 10.644949], [6.515312, 5.537358, 10.617337], [3.034025, 0.885422, 10.624331], [7.396023, -0.530692, 8.542753], [6.818577, 3.460353, 8.570664], [6.220142, 7.569623, 8.55805], [8.576566, 5.839192, 8.622882], [5.119684, 1.171856, 8.547799], [6.601653, 5.471746, 6.586227], [3.089833, 0.956627, 6.581363], [5.304951, -0.901941, 6.510697], [10.574064, 6.153646, 6.54594], [7.185853, 1.460778, 6.30077]]}}, {"cell": "Σ5(100) twist boundary with one Ni", "site": "in place of one Ag, 0.0 Å from site 3, with like sites only 2.85 Å apart, 12 neighbours at 2.77–2.99 Å and the next at 4.08", "energy_from_the_grain_eV": 0.007, "k_mesh": [4, 4, 2], "energy_eV": -758629.4478390388, "stress_GPa": [[1.4698, -0.0178, -0.0376], [-0.0178, 1.4842, -0.0255], [-0.0376, -0.0255, 0.7496]], "total_site_moment_bohr_magnetons": 0.0, "start_made_by": "relaxation in the learned potential PET-OMat", "start_angstrom": {"symbols": ["Ag", "Ag", "Ag", "Ag", "Ag", "Ag", "Ag", "Ag", "Ag", "Ag", "Ag", "Ag", "Ag", "Ag", "Ag", "Ag", "Ag", "Ag", "Ag", "Ag", "Ag", "Ag", "Ag", "Ag", "Ag", "Ag", "Ag", "Ag", "Ag", "Ag", "Ag", "Ag", "Ag", "Ag", "Ag", "Ag", "Ag", "Ag", "Ag", "Ag", "Ag", "Ag", "Ag", "Ag", "Ag", "Ag", "Ag", "Ag", "Ag", "Ag", "Ag", "Ag", "Ag", "Ag", "Ag", "Ag", "Ag", "Ag", "Ag", "Ag", "Ag", "Ag", "Ag", "Ag", "Ag", "Ag", "Ag", "Ag", "Ag", "Ag", "Ag", "Ag", "Ag", "Ag", "Ag", "Ag", "Ag", "Ag", "Ag", "Ag", "Ag", "Ag", "Ag", "Ag", "Ag", "Ag", "Ag", "Ag", "Ag", "Ag", "Ni", "Ag", "Ag", "Ag", "Ag", "Ag", "Ag", "Ag", "Ag", "Ag"], "cell": [[8.707596, -2.902532, 0.0], [2.902532, 8.707596, 0.0], [2.322026, 1.161013, 21.199068]], "positions": [[11.01563, 4.070561, 16.875462], [5.202401, 4.13669, 17.156756], [5.283461, 6.96867, 17.153614], [2.226064, 1.142004, 17.145795], [11.02789, 1.084313, 17.143884], [12.446467, 5.480056, 19.145971], [6.662117, 5.512406, 19.214859], [9.581417, 2.637869, 19.15171], [3.784106, 2.585377, 19.141584], [3.723825, 5.529677, 19.14414], [-0.019513, -0.004774, 0.021693], [8.699987, -0.006948, 0.020747], [8.694437, 2.900197, 0.037409], [5.19836, 4.054066, 21.207502], [2.873084, 5.80082, 0.023254], [1.443427, 1.475032, 2.105629], [10.168145, 1.423483, 2.102604], [10.106499, 4.371049, 2.096415], [4.313395, 4.318027, 2.08776], [7.239053, 1.436769, 2.029283], [2.873961, 2.908753, 4.371683], [2.868308, 5.878123, 4.08562], [11.650051, 5.805153, 4.097045], [8.605547, -0.024065, 4.103049], [8.695093, 2.821254, 4.093822], [4.30048, 7.354281, 14.65459], [9.5736, -0.260166, 14.931295], [9.05342, 3.766294, 14.647072], [11.372679, 2.122924, 14.655335], [4.877066, 3.179105, 14.644734], [9.28782, 1.739357, 12.666106], [2.864672, 2.945425, 12.643086], [11.025299, 4.110688, 12.587879], [4.681641, 5.265243, 12.665235], [12.773422, 6.46775, 12.661949], [11.312959, 2.062135, 10.594774], [4.959266, 3.243179, 10.59932], [4.356996, 7.306123, 10.61835], [9.541034, -0.261087, 10.545749], [8.995991, 3.802333, 10.594189], [4.650799, 5.312458, 8.544411], [1.131313, 0.602459, 8.551724], [9.19969, 1.736085, 8.533935], [2.93625, 2.928198, 8.613412], [11.05547, 4.086703, 8.553403], [9.588785, -0.303244, 6.621676], [9.065981, 3.884722, 6.561087], [2.540964, 4.900977, 6.583926], [4.899828, 3.314182, 6.560075], [4.33539, 7.292484, 6.302466], [5.207328, 1.169021, 16.879693], [11.003233, 7.041311, 17.161762], [8.186982, 1.163496, 17.161292], [8.034304, 4.043434, 17.145336], [8.121137, 6.888719, 17.150219], [6.641794, 2.579932, 19.148034], [9.565956, -0.291129, 19.21375], [6.674722, 8.441928, 19.151802], [9.588364, 5.487412, 19.14357], [6.62248, -0.274272, 19.148072], [5.787561, 2.896273, 0.024618], [5.795008, 5.798558, 0.023559], [2.88554, -0.000925, 0.037624], [11.004388, 6.957371, 21.20524], [5.775387, -0.004616, 0.02162], [7.25484, 4.378121, 2.099621], [7.264349, 7.22848, 2.100842], [4.29784, 1.463113, 2.09681], [7.217461, -1.483686, 2.089033], [4.331471, 7.248422, 2.032075], [8.693874, 5.824369, 4.36288], [5.764927, 0.066223, 4.090224], [5.859874, 2.889602, 4.073227], [5.701252, 5.773923, 4.0952], [2.884708, -0.084712, 4.093783], [7.201152, 1.557275, 14.667479], [6.671431, 5.545342, 14.925761], [3.247196, 0.865599, 14.647819], [8.470843, 7.929802, 14.667128], [10.685042, 6.075848, 14.654194], [6.397265, 7.558394, 12.662119], [8.678827, 5.858179, 12.652194], [5.236341, 1.20004, 12.597126], [7.585157, -0.540952, 12.683815], [6.977999, 3.557265, 12.656643], [5.557424, -0.812226, 10.567352], [10.741866, 6.178383, 10.575552], [7.277926, 1.46065, 10.588191], [6.681454, 5.572336, 10.585494], [3.201096, 0.905627, 10.600525], [7.556002, -0.520519, 8.562959], [6.980514, 3.520832, 8.53661], [6.342107, 7.621185, 8.541685], [8.744497, 5.884618, 8.617631], [5.337228, 1.188261, 8.542962], [6.755421, 5.556931, 6.577685], [3.265286, 0.977512, 6.56273], [5.536195, -0.849504, 6.630133], [10.692981, 6.242717, 6.609452], [7.26805, 1.454881, 6.331317]]}, "relaxed_by_dft_angstrom": {"symbols": ["Ag", "Ag", "Ag", "Ag", "Ag", "Ag", "Ag", "Ag", "Ag", "Ag", "Ag", "Ag", "Ag", "Ag", "Ag", "Ag", "Ag", "Ag", "Ag", "Ag", "Ag", "Ag", "Ag", "Ag", "Ag", "Ag", "Ag", "Ag", "Ag", "Ag", "Ag", "Ag", "Ag", "Ag", "Ag", "Ag", "Ag", "Ag", "Ag", "Ag", "Ag", "Ag", "Ag", "Ag", "Ag", "Ag", "Ag", "Ag", "Ag", "Ag", "Ag", "Ag", "Ag", "Ag", "Ag", "Ag", "Ag", "Ag", "Ag", "Ag", "Ag", "Ag", "Ag", "Ag", "Ag", "Ag", "Ag", "Ag", "Ag", "Ag", "Ag", "Ag", "Ag", "Ag", "Ag", "Ag", "Ag", "Ag", "Ag", "Ag", "Ag", "Ag", "Ag", "Ag", "Ag", "Ag", "Ag", "Ag", "Ag", "Ag", "Ni", "Ag", "Ag", "Ag", "Ag", "Ag", "Ag", "Ag", "Ag", "Ag"], "cell": [[8.707596, -2.902532, 0.0], [2.902532, 8.707596, 0.0], [2.322026, 1.161013, 21.199068]], "positions": [[11.01563, 4.070561, 16.875462], [5.202401, 4.13669, 17.156756], [5.283461, 6.96867, 17.153614], [2.226064, 1.142004, 17.145795], [11.02789, 1.084313, 17.143884], [12.446467, 5.480056, 19.145971], [6.662117, 5.512406, 19.214859], [9.581417, 2.637869, 19.15171], [3.784106, 2.585377, 19.141584], [3.723825, 5.529677, 19.14414], [-0.019513, -0.004774, 0.021693], [8.699987, -0.006948, 0.020747], [8.694437, 2.900197, 0.037409], [5.19836, 4.054066, 21.207502], [2.873084, 5.80082, 0.023254], [1.443427, 1.475032, 2.105629], [10.168145, 1.423483, 2.102604], [10.106499, 4.371049, 2.096415], [4.313395, 4.318027, 2.08776], [7.239053, 1.436769, 2.029283], [2.873961, 2.908753, 4.371683], [2.868308, 5.878123, 4.08562], [11.650051, 5.805153, 4.097045], [8.605547, -0.024065, 4.103049], [8.695093, 2.821254, 4.093822], [4.30048, 7.354281, 14.65459], [9.5736, -0.260166, 14.931295], [9.05342, 3.766294, 14.647072], [11.372679, 2.122924, 14.655335], [4.877066, 3.179105, 14.644734], [9.28782, 1.739357, 12.666106], [2.864672, 2.945425, 12.643086], [11.025299, 4.110688, 12.587879], [4.681641, 5.265243, 12.665235], [12.773422, 6.46775, 12.661949], [11.312959, 2.062135, 10.594774], [4.959266, 3.243179, 10.59932], [4.356996, 7.306123, 10.61835], [9.541034, -0.261087, 10.545749], [8.995991, 3.802333, 10.594189], [4.650799, 5.312458, 8.544411], [1.131313, 0.602459, 8.551724], [9.19969, 1.736085, 8.533935], [2.93625, 2.928198, 8.613412], [11.05547, 4.086703, 8.553403], [9.588785, -0.303244, 6.621676], [9.065981, 3.884722, 6.561087], [2.540964, 4.900977, 6.583926], [4.899828, 3.314182, 6.560075], [4.33539, 7.292484, 6.302466], [5.207328, 1.169021, 16.879693], [11.003233, 7.041311, 17.161762], [8.186982, 1.163496, 17.161292], [8.034304, 4.043434, 17.145336], [8.121137, 6.888719, 17.150219], [6.641794, 2.579932, 19.148034], [9.565956, -0.291129, 19.21375], [6.674722, 8.441928, 19.151802], [9.588364, 5.487412, 19.14357], [6.62248, -0.274272, 19.148072], [5.787561, 2.896273, 0.024618], [5.795008, 5.798558, 0.023559], [2.88554, -0.000925, 0.037624], [11.004388, 6.957371, 21.20524], [5.775387, -0.004616, 0.02162], [7.25484, 4.378121, 2.099621], [7.264349, 7.22848, 2.100842], [4.29784, 1.463113, 2.09681], [7.217461, -1.483686, 2.089033], [4.331471, 7.248422, 2.032075], [8.693874, 5.824369, 4.36288], [5.764927, 0.066223, 4.090224], [5.859874, 2.889602, 4.073227], [5.701252, 5.773923, 4.0952], [2.884708, -0.084712, 4.093783], [7.201152, 1.557275, 14.667479], [6.671431, 5.545342, 14.925761], [3.247196, 0.865599, 14.647819], [8.470843, 7.929802, 14.667128], [10.685042, 6.075848, 14.654194], [6.397265, 7.558394, 12.662119], [8.678827, 5.858179, 12.652194], [5.236341, 1.20004, 12.597126], [7.585157, -0.540952, 12.683815], [6.977999, 3.557265, 12.656643], [5.557424, -0.812226, 10.567352], [10.741866, 6.178383, 10.575552], [7.277926, 1.46065, 10.588191], [6.681454, 5.572336, 10.585494], [3.201096, 0.905627, 10.600525], [7.556002, -0.520519, 8.562959], [6.980514, 3.520832, 8.53661], [6.342107, 7.621185, 8.541685], [8.744497, 5.884618, 8.617631], [5.337228, 1.188261, 8.542962], [6.755421, 5.556931, 6.577685], [3.265286, 0.977512, 6.56273], [5.536195, -0.849504, 6.630133], [10.692981, 6.242717, 6.609452], [7.26805, 1.454881, 6.331317]]}}, {"cell": "Σ5(100) twist boundary with one Ni", "site": "interstitial, 10 neighbours at 2.48–3.32 Å and the next at 4.06", "energy_from_the_grain_eV": 0.073, "k_mesh": [4, 4, 2], "energy_eV": -766233.3240638678, "stress_GPa": [[0.3291, -0.0159, -0.1012], [-0.0159, 0.3643, -0.3307], [-0.1012, -0.3307, 0.0292]], "total_site_moment_bohr_magnetons": 0.0, "start_made_by": "relaxation in the learned potential PET-OMat", "start_angstrom": {"symbols": ["Ag", "Ag", "Ag", "Ag", "Ag", "Ag", "Ag", "Ag", "Ag", "Ag", "Ag", "Ag", "Ag", "Ag", "Ag", "Ag", "Ag", "Ag", "Ag", "Ag", "Ag", "Ag", "Ag", "Ag", "Ag", "Ag", "Ag", "Ag", "Ag", "Ag", "Ag", "Ag", "Ag", "Ag", "Ag", "Ag", "Ag", "Ag", "Ag", "Ag", "Ag", "Ag", "Ag", "Ag", "Ag", "Ag", "Ag", "Ag", "Ag", "Ag", "Ag", "Ag", "Ag", "Ag", "Ag", "Ag", "Ag", "Ag", "Ag", "Ag", "Ag", "Ag", "Ag", "Ag", "Ag", "Ag", "Ag", "Ag", "Ag", "Ag", "Ag", "Ag", "Ag", "Ag", "Ag", "Ag", "Ag", "Ag", "Ag", "Ag", "Ag", "Ag", "Ag", "Ag", "Ag", "Ag", "Ag", "Ag", "Ag", "Ag", "Ag", "Ag", "Ag", "Ag", "Ag", "Ag", "Ag", "Ag", "Ag", "Ag", "Ni"], "cell": [[8.707596, -2.902532, 0.0], [2.902532, 8.707596, 0.0], [2.322026, 1.161013, 21.199068]], "positions": [[11.090974, 4.175116, 16.961736], [5.283963, 4.364059, 17.098177], [5.433174, 7.25382, 17.099632], [2.470424, 1.531096, 17.23808], [11.125197, 1.379012, 17.222635], [12.544303, 5.754146, 19.05998], [6.744547, 5.760689, 19.198793], [9.669416, 2.887908, 19.187145], [3.925186, 2.87954, 19.1992], [3.8622, 5.797336, 19.157248], [0.06795, 0.246129, 0.001452], [8.795258, 0.246742, 0.022711], [8.807727, 3.157373, 0.02594], [5.322328, 4.315333, 21.2223], [2.96936, 6.061188, 0.007578], [1.531552, 1.708188, 2.068736], [10.278986, 1.668636, 2.063751], [10.228196, 4.616304, 2.095418], [4.420171, 4.560633, 2.10623], [7.312509, 1.67944, 2.023631], [2.957744, 3.035762, 4.29336], [2.942384, 6.064411, 4.108909], [11.786711, 6.070915, 4.135263], [8.72008, 0.255836, 4.048107], [8.791894, 3.050048, 4.013767], [4.373283, 6.710067, 14.620331], [9.478562, -0.301273, 14.896262], [8.948636, 3.327098, 14.764981], [11.272171, 1.789994, 14.558159], [4.865511, 3.054815, 14.686233], [9.17464, 1.500738, 12.625558], [2.769224, 2.651639, 12.628915], [10.907011, 3.883304, 12.673377], [4.595621, 4.936834, 12.550966], [12.611409, 6.166356, 12.927239], [11.211066, 1.834832, 10.603896], [4.844111, 2.982236, 10.546487], [4.237974, 7.078635, 10.643128], [9.466205, -0.530668, 10.616659], [8.913725, 3.578115, 10.582534], [4.543082, 5.081125, 8.517038], [1.052894, 0.365306, 8.546033], [9.179848, 1.537731, 8.53056], [2.783434, 2.73143, 8.596595], [10.97878, 3.874397, 8.560485], [9.542996, -0.55843, 6.490587], [8.954446, 3.658885, 6.610899], [2.464769, 4.75181, 6.502913], [4.777772, 3.027935, 6.572877], [4.315404, 7.157802, 6.3269], [5.328179, 1.347315, 16.95557], [11.003039, 7.366374, 17.163053], [8.302085, 1.499968, 17.08728], [8.191687, 4.366294, 17.177347], [8.217103, 7.164212, 17.207092], [6.757961, 2.853399, 19.130902], [9.636986, -0.022302, 19.212645], [6.772561, 8.690549, 19.188419], [9.694954, 5.757757, 19.182539], [6.72849, 0.01466, 19.180498], [5.885171, 3.150356, 0.02024], [5.88572, 6.044765, 0.024375], [2.990451, 0.255898, 0.051835], [11.117916, 7.201518, 21.20056], [5.875752, 0.248262, 0.029351], [7.341642, 4.605635, 2.070584], [7.375212, 7.463138, 2.063705], [4.427179, 1.7166, 2.101506], [7.320477, -1.251282, 2.096586], [4.40145, 7.481451, 2.021434], [8.762515, 5.935322, 4.290561], [5.846069, 0.254929, 4.10552], [5.981723, 3.167861, 4.145571], [5.8202, 6.062845, 4.055182], [2.985933, 0.150104, 4.005444], [7.059336, 1.236934, 14.653024], [6.802188, 5.305459, 14.860113], [3.225059, 0.731148, 14.704253], [8.257677, 7.748555, 14.575648], [10.204403, 5.837353, 14.843514], [6.264934, 7.343381, 12.625797], [8.566974, 5.593771, 12.611392], [5.129233, 1.014482, 12.575554], [7.469864, -0.815017, 12.685435], [6.912054, 3.298001, 12.652863], [5.424714, -1.050314, 10.601462], [10.660026, 5.905571, 10.629827], [7.184428, 1.246281, 10.596586], [6.573756, 5.323192, 10.560092], [3.063308, 0.657802, 10.602698], [7.463485, -0.735341, 8.511405], [6.873128, 3.270977, 8.540781], [6.264897, 7.354322, 8.535048], [8.614061, 5.653483, 8.595427], [5.176054, 0.956349, 8.546294], [6.636557, 5.25017, 6.504157], [3.145914, 0.752263, 6.604946], [5.365202, -1.057575, 6.498519], [10.587072, 5.929046, 6.559324], [7.221609, 1.354687, 6.323], [12.566343, 5.959794, 15.746988]]}, "relaxed_by_dft_angstrom": {"symbols": ["Ag", "Ag", "Ag", "Ag", "Ag", "Ag", "Ag", "Ag", "Ag", "Ag", "Ag", "Ag", "Ag", "Ag", "Ag", "Ag", "Ag", "Ag", "Ag", "Ag", "Ag", "Ag", "Ag", "Ag", "Ag", "Ag", "Ag", "Ag", "Ag", "Ag", "Ag", "Ag", "Ag", "Ag", "Ag", "Ag", "Ag", "Ag", "Ag", "Ag", "Ag", "Ag", "Ag", "Ag", "Ag", "Ag", "Ag", "Ag", "Ag", "Ag", "Ag", "Ag", "Ag", "Ag", "Ag", "Ag", "Ag", "Ag", "Ag", "Ag", "Ag", "Ag", "Ag", "Ag", "Ag", "Ag", "Ag", "Ag", "Ag", "Ag", "Ag", "Ag", "Ag", "Ag", "Ag", "Ag", "Ag", "Ag", "Ag", "Ag", "Ag", "Ag", "Ag", "Ag", "Ag", "Ag", "Ag", "Ag", "Ag", "Ag", "Ag", "Ag", "Ag", "Ag", "Ag", "Ag", "Ag", "Ag", "Ag", "Ag", "Ni"], "cell": [[8.707596, -2.902532, 0.0], [2.902532, 8.707596, 0.0], [2.322026, 1.161013, 21.199068]], "positions": [[11.090974, 4.175116, 16.961736], [5.283963, 4.364059, 17.098177], [5.433174, 7.25382, 17.099632], [2.470424, 1.531096, 17.23808], [11.125197, 1.379012, 17.222635], [12.544303, 5.754146, 19.05998], [6.744547, 5.760689, 19.198793], [9.669416, 2.887908, 19.187145], [3.925186, 2.87954, 19.1992], [3.8622, 5.797336, 19.157248], [0.06795, 0.246129, 0.001452], [8.795258, 0.246742, 0.022711], [8.807727, 3.157373, 0.02594], [5.322328, 4.315333, 21.2223], [2.96936, 6.061188, 0.007578], [1.531552, 1.708188, 2.068736], [10.278986, 1.668636, 2.063751], [10.228196, 4.616304, 2.095418], [4.420171, 4.560633, 2.10623], [7.312509, 1.67944, 2.023631], [2.957744, 3.035762, 4.29336], [2.942384, 6.064411, 4.108909], [11.786711, 6.070915, 4.135263], [8.72008, 0.255836, 4.048107], [8.791894, 3.050048, 4.013767], [4.373283, 6.710067, 14.620331], [9.478562, -0.301273, 14.896262], [8.948636, 3.327098, 14.764981], [11.272171, 1.789994, 14.558159], [4.865511, 3.054815, 14.686233], [9.17464, 1.500738, 12.625558], [2.769224, 2.651639, 12.628915], [10.907011, 3.883304, 12.673377], [4.595621, 4.936834, 12.550966], [12.611409, 6.166356, 12.927239], [11.211066, 1.834832, 10.603896], [4.844111, 2.982236, 10.546487], [4.237974, 7.078635, 10.643128], [9.466205, -0.530668, 10.616659], [8.913725, 3.578115, 10.582534], [4.543082, 5.081125, 8.517038], [1.052894, 0.365306, 8.546033], [9.179848, 1.537731, 8.53056], [2.783434, 2.73143, 8.596595], [10.97878, 3.874397, 8.560485], [9.542996, -0.55843, 6.490587], [8.954446, 3.658885, 6.610899], [2.464769, 4.75181, 6.502913], [4.777772, 3.027935, 6.572877], [4.315404, 7.157802, 6.3269], [5.328179, 1.347315, 16.95557], [11.003039, 7.366374, 17.163053], [8.302085, 1.499968, 17.08728], [8.191687, 4.366294, 17.177347], [8.217103, 7.164212, 17.207092], [6.757961, 2.853399, 19.130902], [9.636986, -0.022302, 19.212645], [6.772561, 8.690549, 19.188419], [9.694954, 5.757757, 19.182539], [6.72849, 0.01466, 19.180498], [5.885171, 3.150356, 0.02024], [5.88572, 6.044765, 0.024375], [2.990451, 0.255898, 0.051835], [11.117916, 7.201518, 21.20056], [5.875752, 0.248262, 0.029351], [7.341642, 4.605635, 2.070584], [7.375212, 7.463138, 2.063705], [4.427179, 1.7166, 2.101506], [7.320477, -1.251282, 2.096586], [4.40145, 7.481451, 2.021434], [8.762515, 5.935322, 4.290561], [5.846069, 0.254929, 4.10552], [5.981723, 3.167861, 4.145571], [5.8202, 6.062845, 4.055182], [2.985933, 0.150104, 4.005444], [7.059336, 1.236934, 14.653024], [6.802188, 5.305459, 14.860113], [3.225059, 0.731148, 14.704253], [8.257677, 7.748555, 14.575648], [10.204403, 5.837353, 14.843514], [6.264934, 7.343381, 12.625797], [8.566974, 5.593771, 12.611392], [5.129233, 1.014482, 12.575554], [7.469864, -0.815017, 12.685435], [6.912054, 3.298001, 12.652863], [5.424714, -1.050314, 10.601462], [10.660026, 5.905571, 10.629827], [7.184428, 1.246281, 10.596586], [6.573756, 5.323192, 10.560092], [3.063308, 0.657802, 10.602698], [7.463485, -0.735341, 8.511405], [6.873128, 3.270977, 8.540781], [6.264897, 7.354322, 8.535048], [8.614061, 5.653483, 8.595427], [5.176054, 0.956349, 8.546294], [6.636557, 5.25017, 6.504157], [3.145914, 0.752263, 6.604946], [5.365202, -1.057575, 6.498519], [10.587072, 5.929046, 6.559324], [7.221609, 1.354687, 6.323], [12.566343, 5.959794, 15.746988]]}}], "run_times": ["r²SCAN equation of state in the DFT code (1 atoms): 14 s on 16 vCPUs (Intel Xeon).", "vibrations with the learned potential PET-OMat (108 atoms): 63 s on 16 vCPUs (Intel Xeon).", "search for sites, and vibrations, with the learned potential PET-OMat, 4 runs (88 to 108 atoms): 104 to 185 s each on 16 vCPUs (AMD EPYC, Intel Xeon).", "r²SCAN relaxation, 16 runs (88 to 108 atoms): 119 to 813 s each on 16 vCPUs (AMD EPYC, Intel Xeon).", "search for the boundary's structure with the learned potential PET-OMat, 3 runs (88 to 100 atoms): 48 to 56 s each on 16 vCPUs (Intel Xeon)."]}